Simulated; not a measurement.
{"series": "On fluorides and fluorinated surfaces, a metal atom takes as many OCH₃ as its valence", "what_changes": "the surface", "about": "These values are gathered from the members' own records, and the series may have further members that aren't given here. A pair of members is compared in the methods that have both. The methods disagree on it if two put it in opposite orders, each by more than any stated margin, and it's otherwise too close to tell if one is within that margin. Signs are counted likewise. A percentage is null where the mean size is within the margin. Agreement between methods doesn't show that they're right.", "quantities": [{"quantity": "the energy to take up the last ligand from its acid, in eV", "methods_and_checks": ["A model of a step in thermal atomic layer etching. Materials and reagents are varied systematically, so this pair needn't be a known or workable etch. Each value is the energy of its equation's right side less the left, so a large positive one is a very unfavourable step. What isn't in square brackets is a gas. Each gas is the one written molecule, though some would condense or form dimers, as those of Al and Ga do strongly. Plane-wave PAW DFT, with no zero-point terms. Learned potentials proposed the structures, r²SCAN+rVV10 converged them, and any other method is a single point on those. RPBE has no dispersion term, so can put a state that dispersion binds, as it does a large adsorbed molecule, far too high. This sort missed our check against the temperatures at which chlorosilanes and TiCl₄ begin to etch fluoride powders, which tests only an order. Over 17 cases, the energy of an atom's whole removal from one flat face in r²SCAN+rVV10 put 28 of 38 like pairs (74%) in the measured order, where the mark was 75% and chance gives 50%. Those cases rest on seven slabs, and no other ligand or sort of surface was tested. With two or more ligands on the atom, one search alone can miss a far lower form. "], "members": [{"member": "AlN(0001), with three F for every four top Al atoms", "note": "[Al with 2 OCH₃] + CH₃OH → [Al with 3 OCH₃] + HF. With 2 OCH₃, 4 of the surface's own F have gone to new sites, and that state's energy includes this, on which the methods can differ much. With 3 OCH₃, 1 of the surface's own F has gone to a new site, and that state's energy includes this, on which the methods can differ much. By a learned potential, the surface with 3 OCH₃ on its Al atom and 3 F fewer is metastable by about 0.9 eV. Its own record lists a doubt.", "r²SCAN+rVV10": 0.1, "HSE06-D3(BJ)": 0.02, "rev-vdW-DF2": 0.09, "RPBE": 0.52, "ωB97M-V": 0.03}, {"member": "BaF₂(111)", "note": "[Ba with 1 OCH₃] + CH₃OH → [Ba with 2 OCH₃] + HF.", "r²SCAN+rVV10": 0.88, "HSE06-D3(BJ)": 0.81, "rev-vdW-DF2": 0.85, "ωB97M-V": 0.88}, {"member": "CaF₂(111)", "note": "[Ca with 1 OCH₃] + CH₃OH → [Ca with 2 OCH₃] + HF.", "r²SCAN+rVV10": 0.81, "HSE06-D3(BJ)": 0.7, "rev-vdW-DF2": 0.75, "RPBE": 0.93, "ωB97M-V": 0.78}, {"member": "CdF₂(111)", "note": "[Cd with 1 OCH₃] + CH₃OH → [Cd with 2 OCH₃] + HF. By a learned potential, the surface with 2 OCH₃ on its Cd atom and 2 F fewer is metastable by about 0.8 eV.", "r²SCAN+rVV10": 0.33, "HSE06-D3(BJ)": 0.27, "rev-vdW-DF2": 0.23, "RPBE": 0.49, "ωB97M-V": 0.33}, {"member": "GaF₃(01-12) at its fivefold site", "note": "[Ga with 2 OCH₃] + CH₃OH → [Ga with 3 OCH₃] + HF. By a learned potential, the surface with 3 OCH₃ on its Ga atom and 3 F fewer is metastable by about 0.4 eV.", "r²SCAN+rVV10": 0.56, "HSE06-D3(BJ)": 0.65, "rev-vdW-DF2": 0.53, "RPBE": 1.07, "ωB97M-V": 0.5}, {"member": "GaF₃(01-12) at its sixfold site", "note": "[Ga with 2 OCH₃] + CH₃OH → [Ga with 3 OCH₃] + HF. By a learned potential, the surface with 3 OCH₃ on its Ga atom and 3 F fewer is metastable by about 0.5 eV.", "r²SCAN+rVV10": 0.36, "HSE06-D3(BJ)": 0.42, "rev-vdW-DF2": 0.34, "RPBE": 0.83, "ωB97M-V": 0.32}, {"member": "GaF₃(01-12) with one added GaF₃ unit", "note": "[Ga with 2 OCH₃] + CH₃OH → [Ga with 3 OCH₃] + HF.", "r²SCAN+rVV10": -0.11, "HSE06-D3(BJ)": -0.13, "rev-vdW-DF2": -0.15, "RPBE": 0.21, "ωB97M-V": -0.15}, {"member": "GaN(0001), with three F for every four top Ga atoms", "note": "[Ga with 2 OCH₃] + CH₃OH → [Ga with 3 OCH₃] + HF. With 2 OCH₃, 1 of the surface's own F has gone to a new site, and that state's energy includes this, on which the methods can differ much. With 3 OCH₃, 1 of the surface's own F has gone to a new site, and that state's energy includes this, on which the methods can differ much. By a learned potential, the surface with 3 OCH₃ on its Ga atom and 3 F fewer is metastable by about 0.7 eV. Its own record lists a doubt.", "r²SCAN+rVV10": 0.0, "HSE06-D3(BJ)": -0.1, "rev-vdW-DF2": -0.1, "RPBE": 0.21, "ωB97M-V": -0.03}, {"member": "HfF₄(-111)", "note": "[Hf with 3 OCH₃] + CH₃OH → [Hf with 4 OCH₃] + HF. This slab ends otherwise than ZrF₄'s of the same face, with two terminal F on the site for one, so their difference isn't the element's.", "r²SCAN+rVV10": 0.45, "HSE06-D3(BJ)": 0.47, "RPBE": 0.93, "ωB97M-V": 0.41}, {"member": "HfF₄(100)", "note": "[Hf with 3 OCH₃] + CH₃OH → [Hf with 4 OCH₃] + HF. By a learned potential, the surface with 4 OCH₃ on its Hf atom and 4 F fewer is metastable by about 0.3 eV.", "HSE06-D3(BJ)": 0.53, "rev-vdW-DF2": 0.56, "RPBE": 0.87, "ωB97M-V": 0.57}, {"member": "HfF₄(100) with one added HfF₄ unit", "note": "[Hf with 3 OCH₃] + CH₃OH → [Hf with 4 OCH₃] + HF. It starts from a rebuilt surface, 0.09 eV below the prepared one in r²SCAN+rVV10, in which the Hf atom has 6 F as neighbours. HSE06-D3(BJ), rev-vdW-DF2 and above all RPBE put the prepared surface below the rebuilt one, which shifts their values wherever only one side is rebuilt. With 3 OCH₃, the Hf atom has moved 2.9 Å from its place in the rebuilt surface. With 4 OCH₃, the Hf atom has moved 2.9 Å from its place in the rebuilt surface.", "r²SCAN+rVV10": 0.28, "HSE06-D3(BJ)": 0.24, "rev-vdW-DF2": 0.27, "RPBE": 0.48, "ωB97M-V": 0.25}, {"member": "InF₃(01-12)", "note": "[In with 2 OCH₃] + CH₃OH → [In with 3 OCH₃] + HF.", "r²SCAN+rVV10": 0.32, "HSE06-D3(BJ)": 0.29, "rev-vdW-DF2": 0.29, "RPBE": 0.71, "ωB97M-V": 0.27}, {"member": "LaF₃(0001)", "note": "[La with 2 OCH₃] + CH₃OH → [La with 3 OCH₃] + HF.", "r²SCAN+rVV10": 0.61, "HSE06-D3(BJ)": 0.58, "rev-vdW-DF2": 0.6, "ωB97M-V": 0.62}, {"member": "LiF(100)", "note": "[surface] + CH₃OH → [Li with 1 OCH₃] + HF.", "r²SCAN+rVV10": 1.02, "HSE06-D3(BJ)": 0.89, "rev-vdW-DF2": 1.02, "ωB97M-V": 1.0}, {"member": "MgF₂(110)", "note": "[Mg with 1 OCH₃] + CH₃OH → [Mg with 2 OCH₃] + HF.", "r²SCAN+rVV10": 0.7, "HSE06-D3(BJ)": 0.64, "rev-vdW-DF2": 0.68, "RPBE": 1.04, "ωB97M-V": 0.66}, {"member": "NiF₂(110)", "note": "[Ni with 1 OCH₃] + CH₃OH → [Ni with 2 OCH₃] + HF. HSE06-D3(BJ) is less sure here.", "r²SCAN+rVV10": 0.02, "HSE06-D3(BJ)": 0.11, "rev-vdW-DF2": -0.11, "RPBE": 0.36, "ωB97M-V": 0.05}, {"member": "ScF₃(100) at its fivefold site", "note": "[Sc with 2 OCH₃] + CH₃OH → [Sc with 3 OCH₃] + HF. By a learned potential, the surface with 3 OCH₃ on its Sc atom and 3 F fewer is metastable by about 0.4 eV. Its own record lists a doubt.", "r²SCAN+rVV10": 0.77, "HSE06-D3(BJ)": 0.92, "rev-vdW-DF2": 0.83, "RPBE": 1.37, "ωB97M-V": 0.75}, {"member": "ScF₃(100) at its sixfold site", "note": "[Sc with 2 OCH₃] + CH₃OH → [Sc with 3 OCH₃] + HF. Its own record lists a doubt.", "HSE06-D3(BJ)": 0.52, "rev-vdW-DF2": 0.52, "RPBE": 0.89, "ωB97M-V": 0.53}, {"member": "SnF₄(001)", "note": "[Sn with 3 OCH₃] + CH₃OH → [Sn with 4 OCH₃] + HF. By a learned potential, the surface with 4 OCH₃ on its Sn atom and 4 F fewer is metastable by about 0.4 eV.", "r²SCAN+rVV10": 0.62, "HSE06-D3(BJ)": 0.64, "rev-vdW-DF2": 0.48, "RPBE": 0.89, "ωB97M-V": 0.57}, {"member": "SrF₂(111)", "note": "[Sr with 1 OCH₃] + CH₃OH → [Sr with 2 OCH₃] + HF.", "r²SCAN+rVV10": 0.87, "HSE06-D3(BJ)": 0.8, "rev-vdW-DF2": 0.84, "RPBE": 1.08, "ωB97M-V": 0.87}, {"member": "YF₃(010)", "note": "[Y with 2 OCH₃] + CH₃OH → [Y with 3 OCH₃] + HF. By a learned potential, the surface with 3 OCH₃ on its Y atom and 3 F fewer is metastable by about 0.3 eV.", "r²SCAN+rVV10": 0.89, "HSE06-D3(BJ)": 0.88, "rev-vdW-DF2": 0.89, "RPBE": 1.42, "ωB97M-V": 0.88}, {"member": "ZnF₂(110)", "note": "[Zn with 1 OCH₃] + CH₃OH → [Zn with 2 OCH₃] + HF.", "r²SCAN+rVV10": 0.15, "HSE06-D3(BJ)": 0.18, "rev-vdW-DF2": 0.09, "RPBE": 0.48, "ωB97M-V": 0.13}, {"member": "ZnF₂(110) with one added ZnF₂ unit", "note": "[Zn with 1 OCH₃] + CH₃OH → [Zn with 2 OCH₃] + HF.", "r²SCAN+rVV10": 0.16, "HSE06-D3(BJ)": 0.15, "rev-vdW-DF2": 0.11, "RPBE": 0.46, "ωB97M-V": 0.17}, {"member": "amorphous AlOF", "note": "[Al with 2 OCH₃] + CH₃OH → [Al with 3 OCH₃] + HF. It starts from a rebuilt surface, 0.21 eV below the prepared one in r²SCAN+rVV10, in which the Al atom has 4 F and 2 O as neighbours. An O and an F have also traded sites about 5 Å from that atom, which gives 0.05 eV of that gain. With 2 OCH₃, 1 of the surface's own O has changed site. That state's energy includes this, on which the methods can differ much. With 3 OCH₃, 1 of the surface's own O has changed site. That state's energy includes this, on which the methods can differ much. Its own record lists a doubt.", "r²SCAN+rVV10": 0.34, "HSE06-D3(BJ)": 0.28, "rev-vdW-DF2": 0.33, "RPBE": 0.71, "ωB97M-V": 0.28}, {"member": "amorphous Al₂O₃ with 7.2 F per nm²", "note": "[Al with 2 OCH₃] + CH₃OH → [Al with 3 OCH₃] + HF. With 2 OCH₃, the Al atom has moved 2.9 Å from its site. With 3 OCH₃, the Al atom has moved 2.9 Å from its site. By a learned potential, the surface with 3 OCH₃ on its Al atom and 3 F fewer is metastable by about 0.6 eV. The whole face can rebuild to a lower form. Its own record lists a doubt.", "r²SCAN+rVV10": 0.56, "HSE06-D3(BJ)": 0.46, "RPBE": 0.74}, {"member": "amorphous HfF₄", "note": "[Hf with 3 OCH₃] + CH₃OH → [Hf with 4 OCH₃] + HF. By a learned potential, the surface with 4 OCH₃ on its Hf atom and 4 F fewer is metastable by about 0.3 eV. Its own record lists a doubt.", "r²SCAN+rVV10": 0.5, "HSE06-D3(BJ)": 0.5, "RPBE": 1.05, "ωB97M-V": 0.47}, {"member": "amorphous HfO₂ with 6.7 F per nm²", "note": "[Hf with 3 OCH₃] + CH₃OH → [Hf with 4 OCH₃] + HF. It starts from a rebuilt surface, 0.21 eV below the prepared one in r²SCAN+rVV10, in which the Hf atom has 5 F and 1 O as neighbours. An O and an F beside that atom have traded sites. The whole face can rebuild to a lower form. Its own record lists a doubt.", "r²SCAN+rVV10": 0.54, "HSE06-D3(BJ)": 0.47, "rev-vdW-DF2": 0.48, "RPBE": 0.66, "ωB97M-V": 0.5}, {"member": "amorphous ZrF₄", "note": "[Zr with 3 OCH₃] + CH₃OH → [Zr with 4 OCH₃] + HF. By a learned potential, the surface with 4 OCH₃ on its Zr atom and 4 F fewer is metastable by about 0.7 eV. Its own record lists a doubt.", "r²SCAN+rVV10": 0.69, "HSE06-D3(BJ)": 0.73, "rev-vdW-DF2": 0.7, "RPBE": 1.22, "ωB97M-V": 0.66}, {"member": "fluorinated bixbyite In₂O₃(111), with 3.4 F per nm²", "note": "[In with 2 OCH₃] + CH₃OH → [In with 3 OCH₃] + HF.", "r²SCAN+rVV10": 0.19, "HSE06-D3(BJ)": 0.12, "rev-vdW-DF2": 0.13, "RPBE": 0.48, "ωB97M-V": 0.15}, {"member": "fluorinated bixbyite Y₂O₃(111), with 3.1 F per nm²", "note": "[Y with 2 OCH₃] + CH₃OH → [Y with 3 OCH₃] + HF.", "HSE06-D3(BJ)": 0.49, "rev-vdW-DF2": 0.53, "RPBE": 0.82, "ωB97M-V": 0.53}, {"member": "fluorinated monoclinic HfO₂(-111), with 18.3 F per nm²", "note": "[Hf with 3 OCH₃] + CH₃OH → [Hf with 4 OCH₃] + HF. It starts from a rebuilt surface, 1.19 eV below the prepared one in r²SCAN+rVV10, in which the Hf atom has already come out onto the surface, 6.3 Å from its site, and has 6 F as neighbours. An O and an F have also traded sites 8 Å from that atom, which gives 0.2 eV of that gain. With 3 OCH₃, 1 of the surface's own O has changed site. That state's energy includes this, on which the methods can differ much. With 3 OCH₃, the Hf atom has moved 6.5 Å from its place in the rebuilt surface. With 4 OCH₃, 1 of the surface's own O has changed site. That state's energy includes this, on which the methods can differ much. With 4 OCH₃, the Hf atom has moved 6.4 Å from its place in the rebuilt surface. The whole face can rebuild to a lower form. Its own record lists a doubt.", "r²SCAN+rVV10": 0.21, "HSE06-D3(BJ)": 0.15, "rev-vdW-DF2": 0.18, "RPBE": 0.5, "ωB97M-V": 0.19}, {"member": "fluorinated monoclinic ZrO₂(-111), with 18.0 F per nm²", "note": "[Zr with 3 OCH₃] + CH₃OH → [Zr with 4 OCH₃] + HF. It starts from a rebuilt surface, 0.85 eV below the prepared one in r²SCAN+rVV10, in which the Zr atom has already come out onto the surface, 6.4 Å from its site, and has 6 F as neighbours. An O and an F have also traded sites 8 Å from that atom, which gives 0.2 eV of that gain. With 3 OCH₃, 1 of the surface's own O has changed site. That state's energy includes this, on which the methods can differ much. With 3 OCH₃, the Zr atom has sunk back towards the slab, which undoes part of the rebuilding. With 4 OCH₃, 1 of the surface's own O has changed site. That state's energy includes this, on which the methods can differ much. With 4 OCH₃, the Zr atom has moved 6.5 Å from its place in the rebuilt surface. The whole face can rebuild to a lower form. Its own record lists a doubt.", "r²SCAN+rVV10": 0.42, "HSE06-D3(BJ)": 0.06, "rev-vdW-DF2": 0.0, "ωB97M-V": 0.33}, {"member": "fluorinated rutile SnO₂(110), with 9.3 F per nm²", "note": "[Sn with 3 OCH₃] + CH₃OH → [Sn with 4 OCH₃] + HF. With 3 OCH₃, 2 of the surface's own O have changed site. That state's energy includes this, on which the methods can differ much. With 3 OCH₃, the Sn atom has moved 2.5 Å from its site, and is already partly removed. With 4 OCH₃, 1 of the surface's own O has changed site. That state's energy includes this, on which the methods can differ much. By a learned potential, the surface with 4 OCH₃ on its Sn atom and 4 F fewer is metastable by about 3.1 eV. Its own record lists a doubt.", "HSE06-D3(BJ)": 0.62, "rev-vdW-DF2": 0.38, "ωB97M-V": 0.48}, {"member": "fluorinated wurtzite ZnO(10-10), with 11.9 F per nm²", "note": "[Zn with 1 OCH₃] + CH₃OH → [Zn with 2 OCH₃] + HF. The whole face can rebuild to a lower form.", "r²SCAN+rVV10": 0.06, "HSE06-D3(BJ)": 0.1, "rev-vdW-DF2": 0.1, "RPBE": 0.68, "ωB97M-V": 0.05}, {"member": "fluorinated α-Al₂O₃(0001), with 10.2 F per nm²", "note": "[Al with 2 OCH₃] + CH₃OH → [Al with 3 OCH₃] + HF. It starts from a rebuilt surface, 0.97 eV below the prepared one in r²SCAN+rVV10, in which the Al atom has moved 5.5 Å and has 3 F and 3 O as neighbours. Its own record lists a doubt.", "r²SCAN+rVV10": 0.11, "HSE06-D3(BJ)": 0.03, "rev-vdW-DF2": 0.07, "RPBE": 0.36, "ωB97M-V": 0.04}, {"member": "fluorinated α-Al₂O₃(0001), with 15.3 F per nm²", "note": "[Al with 2 OCH₃] + CH₃OH → [Al with 3 OCH₃] + HF. Its own record lists a doubt.", "r²SCAN+rVV10": 0.49, "HSE06-D3(BJ)": 0.4, "rev-vdW-DF2": 0.47, "RPBE": 0.98, "ωB97M-V": 0.39}, {"member": "fluorinated β-Ga₂O₃(010), with 11.6 F per nm²", "note": "[Ga with 2 OCH₃] + CH₃OH → [Ga with 3 OCH₃] + HF. The whole face can rebuild to a lower form.", "r²SCAN+rVV10": 0.12, "HSE06-D3(BJ)": 0.1, "rev-vdW-DF2": 0.1, "RPBE": 0.65, "ωB97M-V": 0.05}, {"member": "β-PbF₂(111)", "note": "[Pb with 1 OCH₃] + CH₃OH → [Pb with 2 OCH₃] + HF. With 1 OCH₃, 1 of the surface's own F has gone to a new site, and that state's energy includes this, on which the methods can differ much. With 2 OCH₃, 1 of the surface's own F has gone to a new site, and that state's energy includes this, on which the methods can differ much. With a first anionic ligand this site rebuilds locally, which in three cases gained only 0.1 to 0.2 eV in r²SCAN+rVV10. The other methods probably differ mostly over that, and not over the exchange. The vacancy rebuilds likewise. The whole face can rebuild to a lower form. Its own record lists a doubt.", "r²SCAN+rVV10": 0.66, "HSE06-D3(BJ)": 0.57, "rev-vdW-DF2": 0.6, "RPBE": 0.81, "ωB97M-V": 0.66}, {"member": "β-ZrF₄(-111)", "note": "[Zr with 3 OCH₃] + CH₃OH → [Zr with 4 OCH₃] + HF. By a learned potential, the surface with 4 OCH₃ on its Zr atom and 4 F fewer is metastable by about 0.2 eV.", "HSE06-D3(BJ)": 0.46, "RPBE": 0.91, "ωB97M-V": 0.43}, {"member": "β-ZrF₄(100)", "note": "[Zr with 3 OCH₃] + CH₃OH → [Zr with 4 OCH₃] + HF. By a learned potential, the surface with 4 OCH₃ on its Zr atom and 4 F fewer is metastable by about 0.5 eV.", "r²SCAN+rVV10": 0.54, "HSE06-D3(BJ)": 0.47, "RPBE": 0.83, "ωB97M-V": 0.52}, {"member": "β-ZrF₄(100) with one added ZrF₄ unit", "note": "[Zr with 3 OCH₃] + CH₃OH → [Zr with 4 OCH₃] + HF. It starts from a rebuilt surface, 0.06 eV below the prepared one in r²SCAN+rVV10, in which the Zr atom has 6 F as neighbours. HSE06-D3(BJ), rev-vdW-DF2 and above all RPBE put the prepared surface below the rebuilt one, which shifts their values wherever only one side is rebuilt. With 3 OCH₃, the Zr atom has moved 2.9 Å from its place in the rebuilt surface. With 4 OCH₃, the Zr atom has moved 2.9 Å from its place in the rebuilt surface.", "r²SCAN+rVV10": 0.29, "HSE06-D3(BJ)": 0.23, "rev-vdW-DF2": 0.27, "RPBE": 0.48, "ωB97M-V": 0.26}]}, {"quantity": "the energy to take up the last ligand from another reagent, in eV", "methods_and_checks": ["A model of a step in thermal atomic layer etching. Materials and reagents are varied systematically, so this pair needn't be a known or workable etch. Each value is the energy of its equation's right side less the left, so a large positive one is a very unfavourable step. What isn't in square brackets is a gas. Each gas is the one written molecule, though some would condense or form dimers, as those of Al and Ga do strongly. Plane-wave PAW DFT, with no zero-point terms. Learned potentials proposed the structures, r²SCAN+rVV10 converged them, and any other method is a single point on those. RPBE has no dispersion term, so can put a state that dispersion binds, as it does a large adsorbed molecule, far too high. This sort missed our check against the temperatures at which chlorosilanes and TiCl₄ begin to etch fluoride powders, which tests only an order. Over 17 cases, the energy of an atom's whole removal from one flat face in r²SCAN+rVV10 put 28 of 38 like pairs (74%) in the measured order, where the mark was 75% and chance gives 50%. Those cases rest on seven slabs, and no other ligand or sort of surface was tested. With two or more ligands on the atom, one search alone can miss a far lower form. "], "members": [{"member": "AlN(0001), with three F for every four top Al atoms", "note": "[Al with 2 OCH₃] + Si(CH₃)₃(OCH₃) → [Al with 3 OCH₃] + SiF(CH₃)₃. With 2 OCH₃, 4 of the surface's own F have gone to new sites, and that state's energy includes this, on which the methods can differ much. With 3 OCH₃, 1 of the surface's own F has gone to a new site, and that state's energy includes this, on which the methods can differ much. By a learned potential, the surface with 3 OCH₃ on its Al atom and 3 F fewer is metastable by about 0.9 eV. Its own record lists a doubt.", "r²SCAN+rVV10": -0.45, "HSE06-D3(BJ)": -0.49, "rev-vdW-DF2": -0.41, "RPBE": -0.1, "ωB97M-V": -0.48}, {"member": "BaF₂(111)", "note": "[Ba with 1 OCH₃] + Si(CH₃)₃(OCH₃) → [Ba with 2 OCH₃] + SiF(CH₃)₃.", "r²SCAN+rVV10": 0.33, "HSE06-D3(BJ)": 0.3, "RPBE": 0.47, "ωB97M-V": 0.36}, {"member": "CaF₂(111)", "note": "[Ca with 1 OCH₃] + Si(CH₃)₃(OCH₃) → [Ca with 2 OCH₃] + SiF(CH₃)₃.", "r²SCAN+rVV10": 0.26, "HSE06-D3(BJ)": 0.19, "rev-vdW-DF2": 0.24, "RPBE": 0.31, "ωB97M-V": 0.27}, {"member": "CdF₂(111)", "note": "[Cd with 1 OCH₃] + Si(CH₃)₃(OCH₃) → [Cd with 2 OCH₃] + SiF(CH₃)₃. By a learned potential, the surface with 2 OCH₃ on its Cd atom and 2 F fewer is metastable by about 0.8 eV.", "r²SCAN+rVV10": -0.21, "HSE06-D3(BJ)": -0.24, "rev-vdW-DF2": -0.27, "RPBE": -0.12, "ωB97M-V": -0.19}, {"member": "GaF₃(01-12) at its fivefold site", "note": "[Ga with 2 OCH₃] + Si(CH₃)₃(OCH₃) → [Ga with 3 OCH₃] + SiF(CH₃)₃. By a learned potential, the surface with 3 OCH₃ on its Ga atom and 3 F fewer is metastable by about 0.4 eV.", "r²SCAN+rVV10": 0.01, "HSE06-D3(BJ)": 0.14, "rev-vdW-DF2": 0.03, "RPBE": 0.46, "ωB97M-V": -0.01}, {"member": "GaF₃(01-12) at its sixfold site", "note": "[Ga with 2 OCH₃] + Si(CH₃)₃(OCH₃) → [Ga with 3 OCH₃] + SiF(CH₃)₃. By a learned potential, the surface with 3 OCH₃ on its Ga atom and 3 F fewer is metastable by about 0.5 eV.", "r²SCAN+rVV10": -0.19, "HSE06-D3(BJ)": -0.09, "rev-vdW-DF2": -0.16, "RPBE": 0.21, "ωB97M-V": -0.2}, {"member": "GaF₃(01-12) with one added GaF₃ unit", "note": "[Ga with 2 OCH₃] + Si(CH₃)₃(OCH₃) → [Ga with 3 OCH₃] + SiF(CH₃)₃.", "r²SCAN+rVV10": -0.65, "HSE06-D3(BJ)": -0.64, "rev-vdW-DF2": -0.66, "RPBE": -0.4, "ωB97M-V": -0.67}, {"member": "GaN(0001), with three F for every four top Ga atoms", "note": "[Ga with 2 OCH₃] + Si(CH₃)₃(OCH₃) → [Ga with 3 OCH₃] + SiF(CH₃)₃. With 2 OCH₃, 1 of the surface's own F has gone to a new site, and that state's energy includes this, on which the methods can differ much. With 3 OCH₃, 1 of the surface's own F has gone to a new site, and that state's energy includes this, on which the methods can differ much. By a learned potential, the surface with 3 OCH₃ on its Ga atom and 3 F fewer is metastable by about 0.7 eV. Its own record lists a doubt.", "r²SCAN+rVV10": -0.55, "HSE06-D3(BJ)": -0.61, "rev-vdW-DF2": -0.61, "RPBE": -0.41, "ωB97M-V": -0.55}, {"member": "HfF₄(-111)", "note": "[Hf with 3 OCH₃] + Si(CH₃)₃(OCH₃) → [Hf with 4 OCH₃] + SiF(CH₃)₃. This slab ends otherwise than ZrF₄'s of the same face, with two terminal F on the site for one, so their difference isn't the element's.", "r²SCAN+rVV10": -0.09, "HSE06-D3(BJ)": -0.03, "rev-vdW-DF2": -0.06, "RPBE": 0.32, "ωB97M-V": -0.11}, {"member": "HfF₄(100)", "note": "[Hf with 3 OCH₃] + Si(CH₃)₃(OCH₃) → [Hf with 4 OCH₃] + SiF(CH₃)₃. By a learned potential, the surface with 4 OCH₃ on its Hf atom and 4 F fewer is metastable by about 0.3 eV.", "r²SCAN+rVV10": 0.05, "HSE06-D3(BJ)": 0.03, "rev-vdW-DF2": 0.06, "RPBE": 0.25, "ωB97M-V": 0.06}, {"member": "HfF₄(100) with one added HfF₄ unit", "note": "[Hf with 3 OCH₃] + Si(CH₃)₃(OCH₃) → [Hf with 4 OCH₃] + SiF(CH₃)₃. It starts from a rebuilt surface, 0.09 eV below the prepared one in r²SCAN+rVV10, in which the Hf atom has 6 F as neighbours. HSE06-D3(BJ), rev-vdW-DF2 and above all RPBE put the prepared surface below the rebuilt one, which shifts their values wherever only one side is rebuilt. With 3 OCH₃, the Hf atom has moved 2.9 Å from its place in the rebuilt surface. With 4 OCH₃, the Hf atom has moved 2.9 Å from its place in the rebuilt surface.", "r²SCAN+rVV10": -0.27, "HSE06-D3(BJ)": -0.27, "rev-vdW-DF2": -0.24, "RPBE": -0.13, "ωB97M-V": -0.27}, {"member": "InF₃(01-12)", "note": "[In with 2 OCH₃] + Si(CH₃)₃(OCH₃) → [In with 3 OCH₃] + SiF(CH₃)₃.", "r²SCAN+rVV10": -0.22, "HSE06-D3(BJ)": -0.22, "rev-vdW-DF2": -0.21, "RPBE": 0.09, "ωB97M-V": -0.24}, {"member": "LaF₃(0001)", "note": "[La with 2 OCH₃] + Si(CH₃)₃(OCH₃) → [La with 3 OCH₃] + SiF(CH₃)₃.", "r²SCAN+rVV10": 0.07, "HSE06-D3(BJ)": 0.07, "rev-vdW-DF2": 0.09, "RPBE": 0.42, "ωB97M-V": 0.11}, {"member": "LiF(100)", "note": "[surface] + Si(CH₃)₃(OCH₃) → [Li with 1 OCH₃] + SiF(CH₃)₃.", "r²SCAN+rVV10": 0.47, "HSE06-D3(BJ)": 0.38, "RPBE": 0.65, "ωB97M-V": 0.49}, {"member": "MgF₂(110)", "note": "[Mg with 1 OCH₃] + Si(CH₃)₃(OCH₃) → [Mg with 2 OCH₃] + SiF(CH₃)₃.", "r²SCAN+rVV10": 0.15, "HSE06-D3(BJ)": 0.13, "rev-vdW-DF2": 0.18, "RPBE": 0.43, "ωB97M-V": 0.14}, {"member": "NiF₂(110)", "note": "[Ni with 1 OCH₃] + Si(CH₃)₃(OCH₃) → [Ni with 2 OCH₃] + SiF(CH₃)₃. HSE06-D3(BJ) is less sure here.", "r²SCAN+rVV10": -0.52, "HSE06-D3(BJ)": -0.4, "rev-vdW-DF2": -0.61, "RPBE": -0.25, "ωB97M-V": -0.47}, {"member": "ScF₃(100) at its fivefold site", "note": "[Sc with 2 OCH₃] + Si(CH₃)₃(OCH₃) → [Sc with 3 OCH₃] + SiF(CH₃)₃. By a learned potential, the surface with 3 OCH₃ on its Sc atom and 3 F fewer is metastable by about 0.4 eV. Its own record lists a doubt.", "r²SCAN+rVV10": 0.23, "HSE06-D3(BJ)": 0.41, "rev-vdW-DF2": 0.33, "RPBE": 0.76, "ωB97M-V": 0.23}, {"member": "ScF₃(100) at its sixfold site", "note": "[Sc with 2 OCH₃] + Si(CH₃)₃(OCH₃) → [Sc with 3 OCH₃] + SiF(CH₃)₃. Its own record lists a doubt.", "r²SCAN+rVV10": -0.03, "HSE06-D3(BJ)": 0.01, "rev-vdW-DF2": 0.02, "RPBE": 0.27, "ωB97M-V": 0.01}, {"member": "SnF₄(001)", "note": "[Sn with 3 OCH₃] + Si(CH₃)₃(OCH₃) → [Sn with 4 OCH₃] + SiF(CH₃)₃. By a learned potential, the surface with 4 OCH₃ on its Sn atom and 4 F fewer is metastable by about 0.4 eV.", "r²SCAN+rVV10": 0.07, "HSE06-D3(BJ)": 0.13, "rev-vdW-DF2": -0.02, "RPBE": 0.28, "ωB97M-V": 0.06}, {"member": "SrF₂(111)", "note": "[Sr with 1 OCH₃] + Si(CH₃)₃(OCH₃) → [Sr with 2 OCH₃] + SiF(CH₃)₃.", "r²SCAN+rVV10": 0.33, "HSE06-D3(BJ)": 0.29, "rev-vdW-DF2": 0.34, "RPBE": 0.47}, {"member": "YF₃(010)", "note": "[Y with 2 OCH₃] + Si(CH₃)₃(OCH₃) → [Y with 3 OCH₃] + SiF(CH₃)₃. By a learned potential, the surface with 3 OCH₃ on its Y atom and 3 F fewer is metastable by about 0.3 eV.", "r²SCAN+rVV10": 0.34, "HSE06-D3(BJ)": 0.37, "rev-vdW-DF2": 0.39, "RPBE": 0.8, "ωB97M-V": 0.36}, {"member": "ZnF₂(110)", "note": "[Zn with 1 OCH₃] + Si(CH₃)₃(OCH₃) → [Zn with 2 OCH₃] + SiF(CH₃)₃.", "r²SCAN+rVV10": -0.39, "HSE06-D3(BJ)": -0.33, "rev-vdW-DF2": -0.42, "RPBE": -0.13, "ωB97M-V": -0.39}, {"member": "ZnF₂(110) with one added ZnF₂ unit", "note": "[Zn with 1 OCH₃] + Si(CH₃)₃(OCH₃) → [Zn with 2 OCH₃] + SiF(CH₃)₃.", "r²SCAN+rVV10": -0.39, "HSE06-D3(BJ)": -0.36, "rev-vdW-DF2": -0.39, "RPBE": -0.16}, {"member": "amorphous AlOF", "note": "[Al with 2 OCH₃] + Si(CH₃)₃(OCH₃) → [Al with 3 OCH₃] + SiF(CH₃)₃. It starts from a rebuilt surface, 0.21 eV below the prepared one in r²SCAN+rVV10, in which the Al atom has 4 F and 2 O as neighbours. An O and an F have also traded sites about 5 Å from that atom, which gives 0.05 eV of that gain. With 2 OCH₃, 1 of the surface's own O has changed site. That state's energy includes this, on which the methods can differ much. With 3 OCH₃, 1 of the surface's own O has changed site. That state's energy includes this, on which the methods can differ much. Its own record lists a doubt.", "r²SCAN+rVV10": -0.2, "HSE06-D3(BJ)": -0.23, "rev-vdW-DF2": -0.18, "RPBE": 0.1, "ωB97M-V": -0.23}, {"member": "amorphous Al₂O₃ with 7.2 F per nm²", "note": "[Al with 2 OCH₃] + Si(CH₃)₃(OCH₃) → [Al with 3 OCH₃] + SiF(CH₃)₃. With 2 OCH₃, the Al atom has moved 2.9 Å from its site. With 3 OCH₃, the Al atom has moved 2.9 Å from its site. By a learned potential, the surface with 3 OCH₃ on its Al atom and 3 F fewer is metastable by about 0.6 eV. The whole face can rebuild to a lower form. Its own record lists a doubt.", "r²SCAN+rVV10": 0.01, "HSE06-D3(BJ)": -0.05, "rev-vdW-DF2": 0.01, "RPBE": 0.12, "ωB97M-V": -0.01}, {"member": "amorphous HfF₄", "note": "[Hf with 3 OCH₃] + Si(CH₃)₃(OCH₃) → [Hf with 4 OCH₃] + SiF(CH₃)₃. By a learned potential, the surface with 4 OCH₃ on its Hf atom and 4 F fewer is metastable by about 0.3 eV. Its own record lists a doubt.", "r²SCAN+rVV10": -0.04, "HSE06-D3(BJ)": -0.01, "rev-vdW-DF2": 0.0, "ωB97M-V": -0.05}, {"member": "amorphous HfO₂ with 6.7 F per nm²", "note": "[Hf with 3 OCH₃] + Si(CH₃)₃(OCH₃) → [Hf with 4 OCH₃] + SiF(CH₃)₃. It starts from a rebuilt surface, 0.21 eV below the prepared one in r²SCAN+rVV10, in which the Hf atom has 5 F and 1 O as neighbours. An O and an F beside that atom have traded sites. The whole face can rebuild to a lower form. Its own record lists a doubt.", "r²SCAN+rVV10": -0.01, "HSE06-D3(BJ)": -0.04, "rev-vdW-DF2": -0.02, "RPBE": 0.05, "ωB97M-V": -0.02}, {"member": "amorphous ZrF₄", "note": "[Zr with 3 OCH₃] + Si(CH₃)₃(OCH₃) → [Zr with 4 OCH₃] + SiF(CH₃)₃. By a learned potential, the surface with 4 OCH₃ on its Zr atom and 4 F fewer is metastable by about 0.7 eV. Its own record lists a doubt.", "r²SCAN+rVV10": 0.15, "HSE06-D3(BJ)": 0.22, "rev-vdW-DF2": 0.19, "RPBE": 0.61, "ωB97M-V": 0.14}, {"member": "fluorinated bixbyite In₂O₃(111), with 3.4 F per nm²", "note": "[In with 2 OCH₃] + Si(CH₃)₃(OCH₃) → [In with 3 OCH₃] + SiF(CH₃)₃.", "r²SCAN+rVV10": -0.36, "HSE06-D3(BJ)": -0.38, "rev-vdW-DF2": -0.37, "RPBE": -0.14, "ωB97M-V": -0.37}, {"member": "fluorinated bixbyite Y₂O₃(111), with 3.1 F per nm²", "note": "[Y with 2 OCH₃] + Si(CH₃)₃(OCH₃) → [Y with 3 OCH₃] + SiF(CH₃)₃.", "r²SCAN+rVV10": 0.04, "HSE06-D3(BJ)": -0.02, "rev-vdW-DF2": 0.03, "RPBE": 0.21, "ωB97M-V": 0.01}, {"member": "fluorinated monoclinic HfO₂(-111), with 18.3 F per nm²", "note": "[Hf with 3 OCH₃] + Si(CH₃)₃(OCH₃) → [Hf with 4 OCH₃] + SiF(CH₃)₃. It starts from a rebuilt surface, 1.19 eV below the prepared one in r²SCAN+rVV10, in which the Hf atom has already come out onto the surface, 6.3 Å from its site, and has 6 F as neighbours. An O and an F have also traded sites 8 Å from that atom, which gives 0.2 eV of that gain. With 3 OCH₃, 1 of the surface's own O has changed site. That state's energy includes this, on which the methods can differ much. With 3 OCH₃, the Hf atom has moved 6.5 Å from its place in the rebuilt surface. With 4 OCH₃, 1 of the surface's own O has changed site. That state's energy includes this, on which the methods can differ much. With 4 OCH₃, the Hf atom has moved 6.4 Å from its place in the rebuilt surface. The whole face can rebuild to a lower form. Its own record lists a doubt.", "r²SCAN+rVV10": -0.33, "HSE06-D3(BJ)": -0.36, "rev-vdW-DF2": -0.32, "RPBE": -0.12, "ωB97M-V": -0.33}, {"member": "fluorinated monoclinic ZrO₂(-111), with 18.0 F per nm²", "note": "[Zr with 3 OCH₃] + Si(CH₃)₃(OCH₃) → [Zr with 4 OCH₃] + SiF(CH₃)₃. It starts from a rebuilt surface, 0.85 eV below the prepared one in r²SCAN+rVV10, in which the Zr atom has already come out onto the surface, 6.4 Å from its site, and has 6 F as neighbours. An O and an F have also traded sites 8 Å from that atom, which gives 0.2 eV of that gain. With 3 OCH₃, 1 of the surface's own O has changed site. That state's energy includes this, on which the methods can differ much. With 3 OCH₃, the Zr atom has sunk back towards the slab, which undoes part of the rebuilding. With 4 OCH₃, 1 of the surface's own O has changed site. That state's energy includes this, on which the methods can differ much. With 4 OCH₃, the Zr atom has moved 6.5 Å from its place in the rebuilt surface. The whole face can rebuild to a lower form. Its own record lists a doubt.", "r²SCAN+rVV10": -0.13, "ωB97M-V": -0.18}, {"member": "fluorinated rutile SnO₂(110), with 9.3 F per nm²", "note": "[Sn with 3 OCH₃] + Si(CH₃)₃(OCH₃) → [Sn with 4 OCH₃] + SiF(CH₃)₃. With 3 OCH₃, 2 of the surface's own O have changed site. That state's energy includes this, on which the methods can differ much. With 3 OCH₃, the Sn atom has moved 2.5 Å from its site, and is already partly removed. With 4 OCH₃, 1 of the surface's own O has changed site. That state's energy includes this, on which the methods can differ much. By a learned potential, the surface with 4 OCH₃ on its Sn atom and 4 F fewer is metastable by about 3.1 eV. Its own record lists a doubt.", "r²SCAN+rVV10": -0.04, "HSE06-D3(BJ)": 0.11, "rev-vdW-DF2": -0.12, "RPBE": 0.53, "ωB97M-V": -0.04}, {"member": "fluorinated wurtzite ZnO(10-10), with 11.9 F per nm²", "note": "[Zn with 1 OCH₃] + Si(CH₃)₃(OCH₃) → [Zn with 2 OCH₃] + SiF(CH₃)₃. The whole face can rebuild to a lower form.", "r²SCAN+rVV10": -0.48, "HSE06-D3(BJ)": -0.41, "rev-vdW-DF2": -0.41, "RPBE": 0.06, "ωB97M-V": -0.47}, {"member": "fluorinated α-Al₂O₃(0001), with 10.2 F per nm²", "note": "[Al with 2 OCH₃] + Si(CH₃)₃(OCH₃) → [Al with 3 OCH₃] + SiF(CH₃)₃. It starts from a rebuilt surface, 0.97 eV below the prepared one in r²SCAN+rVV10, in which the Al atom has moved 5.5 Å and has 3 F and 3 O as neighbours. Its own record lists a doubt.", "HSE06-D3(BJ)": -0.48, "rev-vdW-DF2": -0.43, "RPBE": -0.25, "ωB97M-V": -0.48}, {"member": "fluorinated α-Al₂O₃(0001), with 15.3 F per nm²", "note": "[Al with 2 OCH₃] + Si(CH₃)₃(OCH₃) → [Al with 3 OCH₃] + SiF(CH₃)₃. Its own record lists a doubt.", "r²SCAN+rVV10": -0.06, "HSE06-D3(BJ)": -0.1, "rev-vdW-DF2": -0.03, "RPBE": 0.36, "ωB97M-V": -0.13}, {"member": "fluorinated β-Ga₂O₃(010), with 11.6 F per nm²", "note": "[Ga with 2 OCH₃] + Si(CH₃)₃(OCH₃) → [Ga with 3 OCH₃] + SiF(CH₃)₃. The whole face can rebuild to a lower form.", "r²SCAN+rVV10": -0.43, "HSE06-D3(BJ)": -0.41, "rev-vdW-DF2": -0.4, "RPBE": 0.04, "ωB97M-V": -0.46}, {"member": "β-PbF₂(111)", "note": "[Pb with 1 OCH₃] + Si(CH₃)₃(OCH₃) → [Pb with 2 OCH₃] + SiF(CH₃)₃. With 1 OCH₃, 1 of the surface's own F has gone to a new site, and that state's energy includes this, on which the methods can differ much. With 2 OCH₃, 1 of the surface's own F has gone to a new site, and that state's energy includes this, on which the methods can differ much. With a first anionic ligand this site rebuilds locally, which in three cases gained only 0.1 to 0.2 eV in r²SCAN+rVV10. The other methods probably differ mostly over that, and not over the exchange. The vacancy rebuilds likewise. The whole face can rebuild to a lower form. Its own record lists a doubt.", "r²SCAN+rVV10": 0.12, "HSE06-D3(BJ)": 0.06, "rev-vdW-DF2": 0.1, "RPBE": 0.19, "ωB97M-V": 0.14}, {"member": "β-ZrF₄(-111)", "note": "[Zr with 3 OCH₃] + Si(CH₃)₃(OCH₃) → [Zr with 4 OCH₃] + SiF(CH₃)₃. By a learned potential, the surface with 4 OCH₃ on its Zr atom and 4 F fewer is metastable by about 0.2 eV.", "r²SCAN+rVV10": -0.11, "HSE06-D3(BJ)": -0.05, "rev-vdW-DF2": -0.06, "RPBE": 0.3, "ωB97M-V": -0.08}, {"member": "β-ZrF₄(100)", "note": "[Zr with 3 OCH₃] + Si(CH₃)₃(OCH₃) → [Zr with 4 OCH₃] + SiF(CH₃)₃. By a learned potential, the surface with 4 OCH₃ on its Zr atom and 4 F fewer is metastable by about 0.5 eV.", "r²SCAN+rVV10": -0.01, "HSE06-D3(BJ)": -0.04, "rev-vdW-DF2": 0.0, "RPBE": 0.22, "ωB97M-V": 0.01}, {"member": "β-ZrF₄(100) with one added ZrF₄ unit", "note": "[Zr with 3 OCH₃] + Si(CH₃)₃(OCH₃) → [Zr with 4 OCH₃] + SiF(CH₃)₃. It starts from a rebuilt surface, 0.06 eV below the prepared one in r²SCAN+rVV10, in which the Zr atom has 6 F as neighbours. HSE06-D3(BJ), rev-vdW-DF2 and above all RPBE put the prepared surface below the rebuilt one, which shifts their values wherever only one side is rebuilt. With 3 OCH₃, the Zr atom has moved 2.9 Å from its place in the rebuilt surface. With 4 OCH₃, the Zr atom has moved 2.9 Å from its place in the rebuilt surface.", "r²SCAN+rVV10": -0.26, "HSE06-D3(BJ)": -0.27, "rev-vdW-DF2": -0.23, "RPBE": -0.13, "ωB97M-V": -0.26}]}, {"quantity": "the energy for the atom to leave with its ligands, in eV", "methods_and_checks": ["A model of a step in thermal atomic layer etching. Materials and reagents are varied systematically, so this pair needn't be a known or workable etch. Each value is the energy of its equation's right side less the left, so a large positive one is a very unfavourable step. What isn't in square brackets is a gas. Each gas is the one written molecule, though some would condense or form dimers, as those of Al and Ga do strongly. Plane-wave PAW DFT, with no zero-point terms. Learned potentials proposed the structures, r²SCAN+rVV10 converged them, and any other method is a single point on those. RPBE has no dispersion term, so can put a state that dispersion binds, as it does a large adsorbed molecule, far too high. This sort missed our check against the temperatures at which chlorosilanes and TiCl₄ begin to etch fluoride powders, which tests only an order. Over 17 cases, the energy of an atom's whole removal from one flat face in r²SCAN+rVV10 put 28 of 38 like pairs (74%) in the measured order, where the mark was 75% and chance gives 50%. Those cases rest on seven slabs, and no other ligand or sort of surface was tested. With two or more ligands on the atom, one search alone can miss a far lower form. "], "members": [{"member": "BaF₂(111)", "note": "[Ba with 2 OCH₃] → [vacancy] + Ba(OCH₃)₂.", "r²SCAN+rVV10": 5.72, "HSE06-D3(BJ)": 5.7, "rev-vdW-DF2": 5.25, "RPBE": 3.73, "ωB97M-V": 5.91}, {"member": "CaF₂(111)", "note": "[Ca with 2 OCH₃] → [vacancy] + Ca(OCH₃)₂.", "r²SCAN+rVV10": 6.26, "HSE06-D3(BJ)": 6.32, "rev-vdW-DF2": 5.72, "RPBE": 4.3, "ωB97M-V": 6.39}, {"member": "CdF₂(111)", "note": "[Cd with 2 OCH₃] → [vacancy] + Cd(OCH₃)₂. By a learned potential, the surface with 2 OCH₃ on its Cd atom and 2 F fewer is metastable by about 0.8 eV.", "r²SCAN+rVV10": 4.98, "HSE06-D3(BJ)": 4.51, "rev-vdW-DF2": 4.1, "RPBE": 2.37, "ωB97M-V": 4.99}, {"member": "GaF₃(01-12) at its fivefold site", "note": "[Ga with 3 OCH₃] → [vacancy] + Ga(OCH₃)₃. By a learned potential, the surface with 3 OCH₃ on its Ga atom and 3 F fewer is metastable by about 0.4 eV. In r²SCAN+rVV10 the vacancy can heal by 1.1 eV.", "r²SCAN+rVV10": 4.99, "HSE06-D3(BJ)": 4.34, "rev-vdW-DF2": 3.97, "RPBE": 1.39, "ωB97M-V": 4.93}, {"member": "GaF₃(01-12) at its sixfold site", "note": "[Ga with 3 OCH₃] → [vacancy] + Ga(OCH₃)₃. By a learned potential, the surface with 3 OCH₃ on its Ga atom and 3 F fewer is metastable by about 0.5 eV. In r²SCAN+rVV10 the vacancy can heal by 1.0 eV.", "r²SCAN+rVV10": 5.37, "HSE06-D3(BJ)": 4.74, "rev-vdW-DF2": 4.34, "RPBE": 1.77, "ωB97M-V": 5.23}, {"member": "GaF₃(01-12) with one added GaF₃ unit", "note": "[Ga with 3 OCH₃] → [vacancy] + Ga(OCH₃)₃.", "r²SCAN+rVV10": 4.5, "HSE06-D3(BJ)": 4.03, "rev-vdW-DF2": 3.68, "RPBE": 1.66, "ωB97M-V": 4.43}, {"member": "HfF₄(-111)", "note": "[Hf with 4 OCH₃] → [vacancy] + Hf(OCH₃)₄. This slab ends otherwise than ZrF₄'s of the same face, with two terminal F on the site for one, so their difference isn't the element's.", "r²SCAN+rVV10": 3.82, "HSE06-D3(BJ)": 3.57, "rev-vdW-DF2": 3.17, "RPBE": 0.99, "ωB97M-V": 3.78}, {"member": "HfF₄(100)", "note": "[Hf with 4 OCH₃] → [vacancy] + Hf(OCH₃)₄. By a learned potential, the surface with 4 OCH₃ on its Hf atom and 4 F fewer is metastable by about 0.3 eV.", "r²SCAN+rVV10": 4.32, "HSE06-D3(BJ)": 3.82, "rev-vdW-DF2": 3.33, "RPBE": 0.42, "ωB97M-V": 4.37}, {"member": "HfF₄(100) with one added HfF₄ unit", "note": "[Hf with 4 OCH₃] → [vacancy] + Hf(OCH₃)₄. It starts from a rebuilt surface, 0.09 eV below the prepared one in r²SCAN+rVV10, in which the Hf atom has 6 F as neighbours. HSE06-D3(BJ), rev-vdW-DF2 and above all RPBE put the prepared surface below the rebuilt one, which shifts their values wherever only one side is rebuilt. With 4 OCH₃, the Hf atom has moved 2.9 Å from its place in the rebuilt surface.", "r²SCAN+rVV10": 3.59, "HSE06-D3(BJ)": 3.17, "rev-vdW-DF2": 2.9, "RPBE": 0.7, "ωB97M-V": 3.62}, {"member": "InF₃(01-12)", "note": "[In with 3 OCH₃] → [vacancy] + In(OCH₃)₃.", "r²SCAN+rVV10": 5.24, "HSE06-D3(BJ)": 4.82, "rev-vdW-DF2": 4.25, "RPBE": 2.09, "ωB97M-V": 5.18}, {"member": "LaF₃(0001)", "note": "[La with 3 OCH₃] → [vacancy] + La(OCH₃)₃.", "r²SCAN+rVV10": 6.59, "HSE06-D3(BJ)": 6.21, "rev-vdW-DF2": 5.63, "RPBE": 2.52, "ωB97M-V": 6.81}, {"member": "LiF(100)", "note": "[Li with 1 OCH₃] → [vacancy] + Li(OCH₃).", "r²SCAN+rVV10": 3.89, "HSE06-D3(BJ)": 4.04, "rev-vdW-DF2": 3.47, "RPBE": 2.71, "ωB97M-V": 3.8}, {"member": "MgF₂(110)", "note": "[Mg with 2 OCH₃] → [vacancy] + Mg(OCH₃)₂. In r²SCAN+rVV10 the vacancy can heal by 1.0 eV.", "r²SCAN+rVV10": 6.2, "HSE06-D3(BJ)": 6.02, "rev-vdW-DF2": 5.47, "RPBE": 3.84, "ωB97M-V": 6.03}, {"member": "NiF₂(110)", "note": "[Ni with 2 OCH₃] → [vacancy] + Ni(OCH₃)₂. In r²SCAN+rVV10 the vacancy can heal by 0.9 eV. HSE06-D3(BJ) is less sure here.", "r²SCAN+rVV10": 5.81, "HSE06-D3(BJ)": 5.28, "rev-vdW-DF2": 4.27, "RPBE": 2.23, "ωB97M-V": 5.97}, {"member": "ScF₃(100) at its fivefold site", "note": "[Sc with 3 OCH₃] → [vacancy] + Sc(OCH₃)₃. By a learned potential, the surface with 3 OCH₃ on its Sc atom and 3 F fewer is metastable by about 0.4 eV. In r²SCAN+rVV10 the vacancy can heal by 0.5 eV. Its own record lists a doubt.", "r²SCAN+rVV10": 5.03, "HSE06-D3(BJ)": 5.15, "rev-vdW-DF2": 4.61, "RPBE": 3.33, "ωB97M-V": 5.11}, {"member": "ScF₃(100) at its sixfold site", "note": "[Sc with 3 OCH₃] → [vacancy] + Sc(OCH₃)₃. Its own record lists a doubt.", "r²SCAN+rVV10": 4.86, "HSE06-D3(BJ)": 5.2, "rev-vdW-DF2": 4.55, "RPBE": 3.61, "ωB97M-V": 4.88}, {"member": "SnF₄(001)", "note": "[Sn with 4 OCH₃] → [vacancy] + Sn(OCH₃)₄. By a learned potential, the surface with 4 OCH₃ on its Sn atom and 4 F fewer is metastable by about 0.4 eV.", "r²SCAN+rVV10": 4.76, "HSE06-D3(BJ)": 4.08, "rev-vdW-DF2": 3.75, "RPBE": 0.88, "ωB97M-V": 4.6}, {"member": "SrF₂(111)", "note": "[Sr with 2 OCH₃] → [vacancy] + Sr(OCH₃)₂.", "r²SCAN+rVV10": 6.44, "HSE06-D3(BJ)": 6.42, "rev-vdW-DF2": 5.91, "RPBE": 4.42, "ωB97M-V": 6.53}, {"member": "YF₃(010)", "note": "[Y with 3 OCH₃] → [vacancy] + Y(OCH₃)₃. By a learned potential, the surface with 3 OCH₃ on its Y atom and 3 F fewer is metastable by about 0.3 eV.", "r²SCAN+rVV10": 6.41, "HSE06-D3(BJ)": 5.82, "rev-vdW-DF2": 5.41, "RPBE": 2.34, "ωB97M-V": 6.52}, {"member": "ZnF₂(110)", "note": "[Zn with 2 OCH₃] → [vacancy] + Zn(OCH₃)₂. In r²SCAN+rVV10 the vacancy can heal by 0.7 eV.", "r²SCAN+rVV10": 4.62, "HSE06-D3(BJ)": 4.14, "rev-vdW-DF2": 3.79, "RPBE": 1.89, "ωB97M-V": 4.55}, {"member": "ZnF₂(110) with one added ZnF₂ unit", "note": "[Zn with 2 OCH₃] → [vacancy] + Zn(OCH₃)₂.", "r²SCAN+rVV10": 3.09, "HSE06-D3(BJ)": 2.7, "rev-vdW-DF2": 2.36, "RPBE": 0.76, "ωB97M-V": 2.98}, {"member": "amorphous AlOF", "note": "[Al with 3 OCH₃] → [vacancy] + Al(OCH₃)₃. It starts from a rebuilt surface, 0.21 eV below the prepared one in r²SCAN+rVV10, in which the Al atom has 4 F and 2 O as neighbours. An O and an F have also traded sites about 5 Å from that atom, which gives 0.05 eV of that gain. With 3 OCH₃, 1 of the surface's own O has changed site. That state's energy includes this, on which the methods can differ much. Around the vacancy, 1 of the surface's own O has changed site. That state's energy includes this, on which the methods can differ much. In r²SCAN+rVV10 the vacancy can heal by 0.8 eV. Its own record lists a doubt.", "r²SCAN+rVV10": 6.48, "HSE06-D3(BJ)": 6.26, "rev-vdW-DF2": 5.66, "RPBE": 3.28, "ωB97M-V": 6.44}, {"member": "amorphous Al₂O₃ with 7.2 F per nm²", "note": "[Al with 3 OCH₃] → [vacancy] + Al(OCH₃)₃. With 3 OCH₃, the Al atom has moved 2.9 Å from its site. By a learned potential, the surface with 3 OCH₃ on its Al atom and 3 F fewer is metastable by about 0.6 eV. The whole face can rebuild to a lower form. Its own record lists a doubt.", "r²SCAN+rVV10": 3.84, "HSE06-D3(BJ)": 3.79, "rev-vdW-DF2": 3.44, "RPBE": 2.04, "ωB97M-V": 3.86}, {"member": "amorphous HfF₄", "note": "[Hf with 4 OCH₃] → [vacancy] + Hf(OCH₃)₄. By a learned potential, the surface with 4 OCH₃ on its Hf atom and 4 F fewer is metastable by about 0.3 eV. Its own record lists a doubt.", "r²SCAN+rVV10": 3.97, "HSE06-D3(BJ)": 3.64, "rev-vdW-DF2": 3.17, "ωB97M-V": 4.02}, {"member": "amorphous HfO₂ with 6.7 F per nm²", "note": "[Hf with 4 OCH₃] → [vacancy] + Hf(OCH₃)₄. It starts from a rebuilt surface, 0.21 eV below the prepared one in r²SCAN+rVV10, in which the Hf atom has 5 F and 1 O as neighbours. An O and an F beside that atom have traded sites. Around the vacancy, 1 of the surface's own O has changed site. That state's energy includes this, on which the methods can differ much. The whole face can rebuild to a lower form. Its own record lists a doubt.", "r²SCAN+rVV10": 5.44, "HSE06-D3(BJ)": 5.22, "rev-vdW-DF2": 4.57, "RPBE": 2.03, "ωB97M-V": 5.67}, {"member": "amorphous ZrF₄", "note": "[Zr with 4 OCH₃] → [vacancy] + Zr(OCH₃)₄. By a learned potential, the surface with 4 OCH₃ on its Zr atom and 4 F fewer is metastable by about 0.7 eV. Its own record lists a doubt.", "r²SCAN+rVV10": 3.67, "HSE06-D3(BJ)": 3.34, "rev-vdW-DF2": 3.05, "ωB97M-V": 3.62}, {"member": "fluorinated bixbyite In₂O₃(111), with 3.4 F per nm²", "note": "[In with 3 OCH₃] → [vacancy] + In(OCH₃)₃.", "r²SCAN+rVV10": 7.33, "HSE06-D3(BJ)": 6.98, "rev-vdW-DF2": 6.28, "RPBE": 3.91, "ωB97M-V": 7.48}, {"member": "fluorinated bixbyite Y₂O₃(111), with 3.1 F per nm²", "note": "[Y with 3 OCH₃] → [vacancy] + Y(OCH₃)₃.", "r²SCAN+rVV10": 8.62, "HSE06-D3(BJ)": 8.54, "rev-vdW-DF2": 7.81, "RPBE": 5.35, "ωB97M-V": 9.01}, {"member": "fluorinated monoclinic HfO₂(-111), with 18.3 F per nm²", "note": "[Hf with 4 OCH₃] → [vacancy] + Hf(OCH₃)₄. It starts from a rebuilt surface, 1.19 eV below the prepared one in r²SCAN+rVV10, in which the Hf atom has already come out onto the surface, 6.3 Å from its site, and has 6 F as neighbours. An O and an F have also traded sites 8 Å from that atom, which gives 0.2 eV of that gain. With 4 OCH₃, 1 of the surface's own O has changed site. That state's energy includes this, on which the methods can differ much. With 4 OCH₃, the Hf atom has moved 6.4 Å from its place in the rebuilt surface. The whole face can rebuild to a lower form. Its own record lists a doubt.", "r²SCAN+rVV10": 4.27, "HSE06-D3(BJ)": 3.97, "rev-vdW-DF2": 3.39, "RPBE": 0.25, "ωB97M-V": 4.42}, {"member": "fluorinated monoclinic ZrO₂(-111), with 18.0 F per nm²", "note": "[Zr with 4 OCH₃] → [vacancy] + Zr(OCH₃)₄. It starts from a rebuilt surface, 0.85 eV below the prepared one in r²SCAN+rVV10, in which the Zr atom has already come out onto the surface, 6.4 Å from its site, and has 6 F as neighbours. An O and an F have also traded sites 8 Å from that atom, which gives 0.2 eV of that gain. With 4 OCH₃, 1 of the surface's own O has changed site. That state's energy includes this, on which the methods can differ much. With 4 OCH₃, the Zr atom has moved 6.5 Å from its place in the rebuilt surface. The whole face can rebuild to a lower form. Its own record lists a doubt.", "r²SCAN+rVV10": 4.06, "HSE06-D3(BJ)": 3.91, "rev-vdW-DF2": 3.31, "RPBE": 0.18, "ωB97M-V": 4.24}, {"member": "fluorinated rutile SnO₂(110), with 9.3 F per nm²", "note": "[Sn with 4 OCH₃] → [vacancy] + Sn(OCH₃)₄. With 4 OCH₃, 1 of the surface's own O has changed site. That state's energy includes this, on which the methods can differ much. By a learned potential, the surface with 4 OCH₃ on its Sn atom and 4 F fewer is metastable by about 3.1 eV. Its own record lists a doubt.", "r²SCAN+rVV10": 3.78, "HSE06-D3(BJ)": 3.57, "rev-vdW-DF2": 3.11, "RPBE": 0.56, "ωB97M-V": 3.82}, {"member": "fluorinated wurtzite ZnO(10-10), with 11.9 F per nm²", "note": "[Zn with 2 OCH₃] → [vacancy] + Zn(OCH₃)₂. Around the vacancy, 1 of the surface's own O has changed site. That state's energy includes this, on which the methods can differ much. The whole face can rebuild to a lower form.", "r²SCAN+rVV10": 3.51, "HSE06-D3(BJ)": 3.32, "rev-vdW-DF2": 2.92, "RPBE": 1.37, "ωB97M-V": 3.51}, {"member": "fluorinated α-Al₂O₃(0001), with 10.2 F per nm²", "note": "[Al with 3 OCH₃] → [vacancy] + Al(OCH₃)₃. It starts from a rebuilt surface, 0.97 eV below the prepared one in r²SCAN+rVV10, in which the Al atom has moved 5.5 Å and has 3 F and 3 O as neighbours. Its own record lists a doubt.", "r²SCAN+rVV10": 6.34, "HSE06-D3(BJ)": 6.33, "rev-vdW-DF2": 5.79, "RPBE": 4.07, "ωB97M-V": 6.32}, {"member": "fluorinated α-Al₂O₃(0001), with 15.3 F per nm²", "note": "[Al with 3 OCH₃] → [vacancy] + Al(OCH₃)₃. Its own record lists a doubt.", "r²SCAN+rVV10": 5.46, "HSE06-D3(BJ)": 5.37, "rev-vdW-DF2": 4.62, "RPBE": 1.93, "ωB97M-V": 5.49}, {"member": "fluorinated β-Ga₂O₃(010), with 11.6 F per nm²", "note": "[Ga with 3 OCH₃] → [vacancy] + Ga(OCH₃)₃. In r²SCAN+rVV10 the vacancy can heal by 1.2 eV. The whole face can rebuild to a lower form.", "r²SCAN+rVV10": 5.91, "HSE06-D3(BJ)": 5.35, "rev-vdW-DF2": 4.96, "RPBE": 2.24, "ωB97M-V": 5.97}, {"member": "β-PbF₂(111)", "note": "[Pb with 2 OCH₃] → [vacancy] + Pb(OCH₃)₂. With 2 OCH₃, 1 of the surface's own F has gone to a new site, and that state's energy includes this, on which the methods can differ much. With a first anionic ligand this site rebuilds locally, which in three cases gained only 0.1 to 0.2 eV in r²SCAN+rVV10. The other methods probably differ mostly over that, and not over the exchange. The vacancy rebuilds likewise. The whole face can rebuild to a lower form. Its own record lists a doubt.", "r²SCAN+rVV10": 2.66, "HSE06-D3(BJ)": 2.75, "rev-vdW-DF2": 2.55, "RPBE": 1.33, "ωB97M-V": 2.71}, {"member": "β-ZrF₄(-111)", "note": "[Zr with 4 OCH₃] → [vacancy] + Zr(OCH₃)₄. By a learned potential, the surface with 4 OCH₃ on its Zr atom and 4 F fewer is metastable by about 0.2 eV.", "r²SCAN+rVV10": 3.45, "HSE06-D3(BJ)": 2.96, "rev-vdW-DF2": 2.64, "RPBE": -0.02, "ωB97M-V": 3.42}, {"member": "β-ZrF₄(100)", "note": "[Zr with 4 OCH₃] → [vacancy] + Zr(OCH₃)₄. By a learned potential, the surface with 4 OCH₃ on its Zr atom and 4 F fewer is metastable by about 0.5 eV.", "r²SCAN+rVV10": 4.14, "HSE06-D3(BJ)": 3.72, "rev-vdW-DF2": 3.21, "RPBE": 0.29, "ωB97M-V": 4.16}, {"member": "β-ZrF₄(100) with one added ZrF₄ unit", "note": "[Zr with 4 OCH₃] → [vacancy] + Zr(OCH₃)₄. It starts from a rebuilt surface, 0.06 eV below the prepared one in r²SCAN+rVV10, in which the Zr atom has 6 F as neighbours. HSE06-D3(BJ), rev-vdW-DF2 and above all RPBE put the prepared surface below the rebuilt one, which shifts their values wherever only one side is rebuilt. With 4 OCH₃, the Zr atom has moved 2.9 Å from its place in the rebuilt surface.", "r²SCAN+rVV10": 3.43, "HSE06-D3(BJ)": 3.03, "rev-vdW-DF2": 2.77, "RPBE": 0.58, "ωB97M-V": 3.39}]}, {"quantity": "the energy of the whole removal from this site, in eV", "methods_and_checks": ["A model of a step in thermal atomic layer etching. Materials and reagents are varied systematically, so this pair needn't be a known or workable etch. Each value is the energy of its equation's right side less the left, so a large positive one is a very unfavourable step. What isn't in square brackets is a gas. Each gas is the one written molecule, though some would condense or form dimers, as those of Al and Ga do strongly. Plane-wave PAW DFT, with no zero-point terms. Learned potentials proposed the structures, r²SCAN+rVV10 converged them, and any other method is a single point on those. RPBE has no dispersion term, so can put a state that dispersion binds, as it does a large adsorbed molecule, far too high. This sort missed our check against the temperatures at which chlorosilanes and TiCl₄ begin to etch fluoride powders, which tests only an order. Over 17 cases, the energy of an atom's whole removal from one flat face in r²SCAN+rVV10 put 28 of 38 like pairs (74%) in the measured order, where the mark was 75% and chance gives 50%. Those cases rest on seven slabs, and no other ligand or sort of surface was tested. With two or more ligands on the atom, one search alone can miss a far lower form. "], "members": [{"member": "BaF₂(111)", "note": "[surface] + 2 CH₃OH → [vacancy] + Ba(OCH₃)₂ + 2 HF.", "r²SCAN+rVV10": 7.51, "HSE06-D3(BJ)": 7.31, "rev-vdW-DF2": 6.96, "RPBE": 5.84, "ωB97M-V": 7.7}, {"member": "CaF₂(111)", "note": "[surface] + 2 CH₃OH → [vacancy] + Ca(OCH₃)₂ + 2 HF.", "r²SCAN+rVV10": 7.88, "HSE06-D3(BJ)": 7.72, "rev-vdW-DF2": 7.22, "RPBE": 6.12, "ωB97M-V": 7.97}, {"member": "CdF₂(111)", "note": "[surface] + 2 CH₃OH → [vacancy] + Cd(OCH₃)₂ + 2 HF.", "r²SCAN+rVV10": 5.62, "HSE06-D3(BJ)": 5.03, "rev-vdW-DF2": 4.53, "RPBE": 3.3, "ωB97M-V": 5.63}, {"member": "GaF₃(01-12) at its fivefold site", "note": "[surface] + 3 CH₃OH → [vacancy] + Ga(OCH₃)₃ + 3 HF. In r²SCAN+rVV10 the vacancy can heal by 1.1 eV.", "r²SCAN+rVV10": 5.57, "HSE06-D3(BJ)": 5.01, "rev-vdW-DF2": 4.46, "RPBE": 3.26, "ωB97M-V": 5.34}, {"member": "GaF₃(01-12) at its sixfold site", "note": "[surface] + 3 CH₃OH → [vacancy] + Ga(OCH₃)₃ + 3 HF. In r²SCAN+rVV10 the vacancy can heal by 1.0 eV.", "r²SCAN+rVV10": 5.48, "HSE06-D3(BJ)": 4.88, "rev-vdW-DF2": 4.36, "RPBE": 3.04, "ωB97M-V": 5.18}, {"member": "GaF₃(01-12) with one added GaF₃ unit", "note": "[surface] + 3 CH₃OH → [vacancy] + Ga(OCH₃)₃ + 3 HF.", "r²SCAN+rVV10": 3.81, "HSE06-D3(BJ)": 3.26, "rev-vdW-DF2": 2.89, "RPBE": 1.93, "ωB97M-V": 3.59}, {"member": "HfF₄(-111)", "note": "[surface] + 4 CH₃OH → [vacancy] + Hf(OCH₃)₄ + 4 HF. This slab ends otherwise than ZrF₄'s of the same face, with two terminal F on the site for one, so their difference isn't the element's.", "r²SCAN+rVV10": 4.84, "HSE06-D3(BJ)": 4.5, "rev-vdW-DF2": 4.13, "RPBE": 3.26, "ωB97M-V": 4.73}, {"member": "HfF₄(100)", "note": "[surface] + 4 CH₃OH → [vacancy] + Hf(OCH₃)₄ + 4 HF.", "r²SCAN+rVV10": 5.53, "HSE06-D3(BJ)": 4.93, "rev-vdW-DF2": 4.47, "RPBE": 2.91, "ωB97M-V": 5.46}, {"member": "HfF₄(100) with one added HfF₄ unit", "note": "[surface] + 4 CH₃OH → [vacancy] + Hf(OCH₃)₄ + 4 HF. It starts from a rebuilt surface, 0.09 eV below the prepared one in r²SCAN+rVV10, in which the Hf atom has 6 F as neighbours. HSE06-D3(BJ), rev-vdW-DF2 and above all RPBE put the prepared surface below the rebuilt one, which shifts their values wherever only one side is rebuilt.", "r²SCAN+rVV10": 4.09, "HSE06-D3(BJ)": 3.31, "rev-vdW-DF2": 3.04, "ωB97M-V": 4.05}, {"member": "InF₃(01-12)", "note": "[surface] + 3 CH₃OH → [vacancy] + In(OCH₃)₃ + 3 HF.", "r²SCAN+rVV10": 5.92, "HSE06-D3(BJ)": 5.41, "rev-vdW-DF2": 4.78, "RPBE": 3.65, "ωB97M-V": 5.75}, {"member": "LaF₃(0001)", "note": "[surface] + 3 CH₃OH → [vacancy] + La(OCH₃)₃ + 3 HF.", "r²SCAN+rVV10": 8.29, "HSE06-D3(BJ)": 7.73, "rev-vdW-DF2": 7.2, "RPBE": 5.09, "ωB97M-V": 8.47}, {"member": "LiF(100)", "note": "[surface] + CH₃OH → [vacancy] + Li(OCH₃) + HF.", "r²SCAN+rVV10": 4.9, "HSE06-D3(BJ)": 4.93, "rev-vdW-DF2": 4.49, "RPBE": 3.97, "ωB97M-V": 4.8}, {"member": "MgF₂(110)", "note": "[surface] + 2 CH₃OH → [vacancy] + Mg(OCH₃)₂ + 2 HF. In r²SCAN+rVV10 the vacancy can heal by 1.0 eV.", "r²SCAN+rVV10": 7.56, "HSE06-D3(BJ)": 7.25, "rev-vdW-DF2": 6.78, "RPBE": 5.81, "ωB97M-V": 7.29}, {"member": "NiF₂(110)", "note": "[surface] + 2 CH₃OH → [vacancy] + Ni(OCH₃)₂ + 2 HF. In r²SCAN+rVV10 the vacancy can heal by 0.9 eV. HSE06-D3(BJ) is less sure here.", "r²SCAN+rVV10": 5.77, "HSE06-D3(BJ)": 5.41, "rev-vdW-DF2": 3.94, "RPBE": 2.8, "ωB97M-V": 5.98}, {"member": "ScF₃(100) at its fivefold site", "note": "[surface] + 3 CH₃OH → [vacancy] + Sc(OCH₃)₃ + 3 HF. In r²SCAN+rVV10 the vacancy can heal by 0.5 eV. Its own record lists a doubt.", "r²SCAN+rVV10": 6.66, "HSE06-D3(BJ)": 7.04, "rev-vdW-DF2": 6.32, "RPBE": 6.29, "ωB97M-V": 6.68}, {"member": "ScF₃(100) at its sixfold site", "note": "[surface] + 3 CH₃OH → [vacancy] + Sc(OCH₃)₃ + 3 HF. Its own record lists a doubt.", "r²SCAN+rVV10": 6.19, "HSE06-D3(BJ)": 6.59, "rev-vdW-DF2": 5.88, "RPBE": 5.92, "ωB97M-V": 6.18}, {"member": "SnF₄(001)", "note": "[surface] + 4 CH₃OH → [vacancy] + Sn(OCH₃)₄ + 4 HF.", "r²SCAN+rVV10": 5.82, "HSE06-D3(BJ)": 5.17, "rev-vdW-DF2": 4.38, "RPBE": 2.93, "ωB97M-V": 5.48}, {"member": "SrF₂(111)", "note": "[surface] + 2 CH₃OH → [vacancy] + Sr(OCH₃)₂ + 2 HF.", "r²SCAN+rVV10": 8.21, "HSE06-D3(BJ)": 8.01, "rev-vdW-DF2": 7.6, "RPBE": 6.51, "ωB97M-V": 8.28}, {"member": "YF₃(010)", "note": "[surface] + 3 CH₃OH → [vacancy] + Y(OCH₃)₃ + 3 HF.", "r²SCAN+rVV10": 8.34, "HSE06-D3(BJ)": 7.63, "rev-vdW-DF2": 7.29, "RPBE": 5.37, "ωB97M-V": 8.39}, {"member": "ZnF₂(110)", "note": "[surface] + 2 CH₃OH → [vacancy] + Zn(OCH₃)₂ + 2 HF. In r²SCAN+rVV10 the vacancy can heal by 0.7 eV.", "r²SCAN+rVV10": 4.8, "HSE06-D3(BJ)": 4.36, "rev-vdW-DF2": 3.81, "RPBE": 2.66, "ωB97M-V": 4.67}, {"member": "ZnF₂(110) with one added ZnF₂ unit", "note": "[surface] + 2 CH₃OH → [vacancy] + Zn(OCH₃)₂ + 2 HF.", "r²SCAN+rVV10": 3.34, "HSE06-D3(BJ)": 2.93, "rev-vdW-DF2": 2.5, "RPBE": 1.55, "ωB97M-V": 3.23}, {"member": "amorphous AlOF", "note": "[surface] + 3 CH₃OH → [vacancy] + Al(OCH₃)₃ + 3 HF. It starts from a rebuilt surface, 0.21 eV below the prepared one in r²SCAN+rVV10, in which the Al atom has 4 F and 2 O as neighbours. An O and an F have also traded sites about 5 Å from that atom, which gives 0.05 eV of that gain. Around the vacancy, 1 of the surface's own O has changed site. That state's energy includes this, on which the methods can differ much. In r²SCAN+rVV10 the vacancy can heal by 0.8 eV. Its own record lists a doubt.", "r²SCAN+rVV10": 7.13, "HSE06-D3(BJ)": 6.71, "rev-vdW-DF2": 6.07, "RPBE": 4.46, "ωB97M-V": 6.91}, {"member": "amorphous Al₂O₃ with 7.2 F per nm²", "note": "[surface] + 3 CH₃OH → [vacancy] + Al(OCH₃)₃ + 3 HF. The whole face can rebuild to a lower form. Its own record lists a doubt.", "r²SCAN+rVV10": 4.88, "HSE06-D3(BJ)": 4.68, "rev-vdW-DF2": 4.25, "RPBE": 3.42, "ωB97M-V": 4.66}, {"member": "amorphous HfF₄", "note": "[surface] + 4 CH₃OH → [vacancy] + Hf(OCH₃)₄ + 4 HF. Its own record lists a doubt.", "r²SCAN+rVV10": 4.88, "HSE06-D3(BJ)": 4.43, "rev-vdW-DF2": 4.0, "RPBE": 2.81, "ωB97M-V": 4.83}, {"member": "amorphous HfO₂ with 6.7 F per nm²", "note": "[surface] + 4 CH₃OH → [vacancy] + Hf(OCH₃)₄ + 4 HF. It starts from a rebuilt surface, 0.21 eV below the prepared one in r²SCAN+rVV10, in which the Hf atom has 5 F and 1 O as neighbours. An O and an F beside that atom have traded sites. Around the vacancy, 1 of the surface's own O has changed site. That state's energy includes this, on which the methods can differ much. The whole face can rebuild to a lower form. Its own record lists a doubt.", "r²SCAN+rVV10": 6.41, "HSE06-D3(BJ)": 5.97, "rev-vdW-DF2": 5.41, "RPBE": 4.07, "ωB97M-V": 6.44}, {"member": "amorphous ZrF₄", "note": "[surface] + 4 CH₃OH → [vacancy] + Zr(OCH₃)₄ + 4 HF. Its own record lists a doubt.", "r²SCAN+rVV10": 4.91, "HSE06-D3(BJ)": 4.47, "rev-vdW-DF2": 4.2, "ωB97M-V": 4.82}, {"member": "fluorinated bixbyite In₂O₃(111), with 3.4 F per nm²", "note": "[surface] + 3 CH₃OH → [vacancy] + In(OCH₃)₃ + 3 HF.", "r²SCAN+rVV10": 7.71, "HSE06-D3(BJ)": 7.17, "rev-vdW-DF2": 6.47, "RPBE": 5.04, "ωB97M-V": 7.76}, {"member": "fluorinated bixbyite Y₂O₃(111), with 3.1 F per nm²", "note": "[surface] + 3 CH₃OH → [vacancy] + Y(OCH₃)₃ + 3 HF.", "r²SCAN+rVV10": 10.34, "HSE06-D3(BJ)": 9.97, "rev-vdW-DF2": 9.36, "RPBE": 7.7, "ωB97M-V": 10.57}, {"member": "fluorinated monoclinic HfO₂(-111), with 18.3 F per nm²", "note": "[surface] + 4 CH₃OH → [vacancy] + Hf(OCH₃)₄ + 4 HF. It starts from a rebuilt surface, 1.19 eV below the prepared one in r²SCAN+rVV10, in which the Hf atom has already come out onto the surface, 6.3 Å from its site, and has 6 F as neighbours. An O and an F have also traded sites 8 Å from that atom, which gives 0.2 eV of that gain. The whole face can rebuild to a lower form. Its own record lists a doubt.", "r²SCAN+rVV10": 4.66, "HSE06-D3(BJ)": 4.29, "rev-vdW-DF2": 3.97, "RPBE": 3.13, "ωB97M-V": 4.64}, {"member": "fluorinated monoclinic ZrO₂(-111), with 18.0 F per nm²", "note": "[surface] + 4 CH₃OH → [vacancy] + Zr(OCH₃)₄ + 4 HF. It starts from a rebuilt surface, 0.85 eV below the prepared one in r²SCAN+rVV10, in which the Zr atom has already come out onto the surface, 6.4 Å from its site, and has 6 F as neighbours. An O and an F have also traded sites 8 Å from that atom, which gives 0.2 eV of that gain. The whole face can rebuild to a lower form. Its own record lists a doubt.", "r²SCAN+rVV10": 4.59, "HSE06-D3(BJ)": 4.2, "rev-vdW-DF2": 3.91, "RPBE": 3.02, "ωB97M-V": 4.55}, {"member": "fluorinated rutile SnO₂(110), with 9.3 F per nm²", "note": "[surface] + 4 CH₃OH → [vacancy] + Sn(OCH₃)₄ + 4 HF. Its own record lists a doubt.", "r²SCAN+rVV10": 7.21, "HSE06-D3(BJ)": 6.87, "rev-vdW-DF2": 5.8, "RPBE": 4.14, "ωB97M-V": 7.17}, {"member": "fluorinated wurtzite ZnO(10-10), with 11.9 F per nm²", "note": "[surface] + 2 CH₃OH → [vacancy] + Zn(OCH₃)₂ + 2 HF. Around the vacancy, 1 of the surface's own O has changed site. That state's energy includes this, on which the methods can differ much. The whole face can rebuild to a lower form.", "r²SCAN+rVV10": 3.54, "HSE06-D3(BJ)": 3.36, "rev-vdW-DF2": 2.93, "RPBE": 2.24, "ωB97M-V": 3.5}, {"member": "fluorinated α-Al₂O₃(0001), with 10.2 F per nm²", "note": "[surface] + 3 CH₃OH → [vacancy] + Al(OCH₃)₃ + 3 HF. It starts from a rebuilt surface, 0.97 eV below the prepared one in r²SCAN+rVV10, in which the Al atom has moved 5.5 Å and has 3 F and 3 O as neighbours. Its own record lists a doubt.", "r²SCAN+rVV10": 6.01, "HSE06-D3(BJ)": 5.76, "rev-vdW-DF2": 5.37, "RPBE": 4.53, "ωB97M-V": 5.8}, {"member": "fluorinated α-Al₂O₃(0001), with 15.3 F per nm²", "note": "[surface] + 3 CH₃OH → [vacancy] + Al(OCH₃)₃ + 3 HF. Its own record lists a doubt.", "r²SCAN+rVV10": 6.41, "HSE06-D3(BJ)": 6.07, "rev-vdW-DF2": 5.49, "RPBE": 4.11, "ωB97M-V": 6.17}, {"member": "fluorinated β-Ga₂O₃(010), with 11.6 F per nm²", "note": "[surface] + 3 CH₃OH → [vacancy] + Ga(OCH₃)₃ + 3 HF. In r²SCAN+rVV10 the vacancy can heal by 1.2 eV. The whole face can rebuild to a lower form.", "r²SCAN+rVV10": 5.78, "HSE06-D3(BJ)": 5.13, "rev-vdW-DF2": 4.71, "RPBE": 3.19, "ωB97M-V": 5.7}, {"member": "β-PbF₂(111)", "note": "[surface] + 2 CH₃OH → [vacancy] + Pb(OCH₃)₂ + 2 HF. With a first anionic ligand this site rebuilds locally, which in three cases gained only 0.1 to 0.2 eV in r²SCAN+rVV10. The other methods probably differ mostly over that, and not over the exchange. The vacancy rebuilds likewise. The whole face can rebuild to a lower form. Its own record lists a doubt.", "r²SCAN+rVV10": 3.84, "HSE06-D3(BJ)": 4.17, "rev-vdW-DF2": 4.24, "RPBE": 4.04, "ωB97M-V": 3.94}, {"member": "β-ZrF₄(-111)", "note": "[surface] + 4 CH₃OH → [vacancy] + Zr(OCH₃)₄ + 4 HF.", "r²SCAN+rVV10": 4.68, "HSE06-D3(BJ)": 4.15, "rev-vdW-DF2": 3.84, "RPBE": 2.65, "ωB97M-V": 4.58}, {"member": "β-ZrF₄(100)", "note": "[surface] + 4 CH₃OH → [vacancy] + Zr(OCH₃)₄ + 4 HF.", "r²SCAN+rVV10": 5.38, "HSE06-D3(BJ)": 4.83, "rev-vdW-DF2": 4.38, "RPBE": 2.78, "ωB97M-V": 5.33}, {"member": "β-ZrF₄(100) with one added ZrF₄ unit", "note": "[surface] + 4 CH₃OH → [vacancy] + Zr(OCH₃)₄ + 4 HF. It starts from a rebuilt surface, 0.06 eV below the prepared one in r²SCAN+rVV10, in which the Zr atom has 6 F as neighbours. HSE06-D3(BJ), rev-vdW-DF2 and above all RPBE put the prepared surface below the rebuilt one, which shifts their values wherever only one side is rebuilt.", "r²SCAN+rVV10": 4.03, "HSE06-D3(BJ)": 3.27, "rev-vdW-DF2": 3.02, "ωB97M-V": 3.96}]}, {"quantity": "the energy of the whole removal from the bulk crystal, in eV", "methods_and_checks": ["A model of a step in thermal atomic layer etching. Materials and reagents are varied systematically, so this pair needn't be a known or workable etch. Each value is the energy of its equation's right side less the left, so a large positive one is a very unfavourable step. What isn't in square brackets is a gas. Each gas is the one written molecule, though some would condense or form dimers, as those of Al and Ga do strongly. Plane-wave PAW DFT, with no zero-point terms. Learned potentials proposed the structures, r²SCAN+rVV10 converged them, and any other method is a single point on those. RPBE has no dispersion term, so can put a state that dispersion binds, as it does a large adsorbed molecule, far too high. This sort missed our check against the temperatures at which chlorosilanes and TiCl₄ begin to etch fluoride powders, which tests only an order. Over 17 cases, the energy of an atom's whole removal from one flat face in r²SCAN+rVV10 put 28 of 38 like pairs (74%) in the measured order, where the mark was 75% and chance gives 50%. Those cases rest on seven slabs, and no other ligand or sort of surface was tested. With two or more ligands on the atom, one search alone can miss a far lower form. "], "members": [{"member": "BaF₂(111)", "note": "[Ba's share of the crystal] + 2 CH₃OH → Ba(OCH₃)₂ + 2 HF. It doesn't depend on the face.", "r²SCAN+rVV10": 5.56, "HSE06-D3(BJ)": 5.47, "rev-vdW-DF2": 5.15, "RPBE": 4.33, "ωB97M-V": 5.65}, {"member": "CaF₂(111)", "note": "[Ca's share of the crystal] + 2 CH₃OH → Ca(OCH₃)₂ + 2 HF. It doesn't depend on the face.", "r²SCAN+rVV10": 5.95, "HSE06-D3(BJ)": 5.84, "rev-vdW-DF2": 5.42, "RPBE": 4.57, "ωB97M-V": 5.91}, {"member": "CdF₂(111)", "note": "[Cd's share of the crystal] + 2 CH₃OH → Cd(OCH₃)₂ + 2 HF. It doesn't depend on the face.", "r²SCAN+rVV10": 4.14, "HSE06-D3(BJ)": 3.76, "rev-vdW-DF2": 3.28, "RPBE": 2.39, "ωB97M-V": 4.11}, {"member": "GaF₃(01-12) at its fivefold site", "note": "[Ga's share of the crystal] + 3 CH₃OH → Ga(OCH₃)₃ + 3 HF. It doesn't depend on the face.", "r²SCAN+rVV10": 3.74, "HSE06-D3(BJ)": 3.31, "rev-vdW-DF2": 2.95, "RPBE": 2.12, "ωB97M-V": 3.55}, {"member": "GaF₃(01-12) at its sixfold site", "note": "[Ga's share of the crystal] + 3 CH₃OH → Ga(OCH₃)₃ + 3 HF. It doesn't depend on the face.", "r²SCAN+rVV10": 3.74, "HSE06-D3(BJ)": 3.31, "rev-vdW-DF2": 2.95, "RPBE": 2.12, "ωB97M-V": 3.55}, {"member": "GaF₃(01-12) with one added GaF₃ unit", "note": "[Ga's share of the crystal] + 3 CH₃OH → Ga(OCH₃)₃ + 3 HF. It doesn't depend on the face.", "r²SCAN+rVV10": 3.74, "HSE06-D3(BJ)": 3.31, "rev-vdW-DF2": 2.95, "RPBE": 2.12, "ωB97M-V": 3.55}, {"member": "HfF₄(-111)", "note": "[Hf's share of the crystal] + 4 CH₃OH → Hf(OCH₃)₄ + 4 HF. It doesn't depend on the face.", "r²SCAN+rVV10": 4.61, "HSE06-D3(BJ)": 4.08, "rev-vdW-DF2": 3.75, "RPBE": 2.59, "ωB97M-V": 4.55}, {"member": "HfF₄(100)", "note": "[Hf's share of the crystal] + 4 CH₃OH → Hf(OCH₃)₄ + 4 HF. It doesn't depend on the face.", "r²SCAN+rVV10": 4.61, "HSE06-D3(BJ)": 4.08, "rev-vdW-DF2": 3.75, "RPBE": 2.59, "ωB97M-V": 4.55}, {"member": "HfF₄(100) with one added HfF₄ unit", "note": "[Hf's share of the crystal] + 4 CH₃OH → Hf(OCH₃)₄ + 4 HF. It doesn't depend on the face.", "r²SCAN+rVV10": 4.61, "HSE06-D3(BJ)": 4.08, "rev-vdW-DF2": 3.75, "RPBE": 2.59, "ωB97M-V": 4.55}, {"member": "InF₃(01-12)", "note": "[In's share of the crystal] + 3 CH₃OH → In(OCH₃)₃ + 3 HF. It doesn't depend on the face.", "r²SCAN+rVV10": 4.73, "HSE06-D3(BJ)": 4.33, "rev-vdW-DF2": 3.87, "RPBE": 3.11, "ωB97M-V": 4.59}, {"member": "LaF₃(0001)", "note": "[La's share of the crystal] + 3 CH₃OH → La(OCH₃)₃ + 3 HF. It doesn't depend on the face.", "r²SCAN+rVV10": 6.55, "HSE06-D3(BJ)": 6.26, "rev-vdW-DF2": 5.81, "RPBE": 4.43, "ωB97M-V": 6.7}, {"member": "LiF(100)", "note": "[Li's share of the crystal] + CH₃OH → Li(OCH₃) + HF. It doesn't depend on the face.", "r²SCAN+rVV10": 3.74, "HSE06-D3(BJ)": 3.82, "rev-vdW-DF2": 3.43, "RPBE": 3.06, "ωB97M-V": 3.66}, {"member": "MgF₂(110)", "note": "[Mg's share of the crystal] + 2 CH₃OH → Mg(OCH₃)₂ + 2 HF. It doesn't depend on the face.", "r²SCAN+rVV10": 5.72, "HSE06-D3(BJ)": 5.54, "rev-vdW-DF2": 5.17, "RPBE": 4.48, "ωB97M-V": 5.51}, {"member": "NiF₂(110)", "note": "[Ni's share of the crystal] + 2 CH₃OH → Ni(OCH₃)₂ + 2 HF. It doesn't depend on the face.", "r²SCAN+rVV10": 3.8, "HSE06-D3(BJ)": 3.6, "rev-vdW-DF2": 2.42, "RPBE": 1.71, "ωB97M-V": 3.99}, {"member": "ScF₃(100) at its fivefold site", "note": "[Sc's share of the crystal] + 3 CH₃OH → Sc(OCH₃)₃ + 3 HF. It doesn't depend on the face. Its own record lists a doubt.", "r²SCAN+rVV10": 5.38, "HSE06-D3(BJ)": 5.21, "rev-vdW-DF2": 4.81, "RPBE": 4.2, "ωB97M-V": 5.38}, {"member": "ScF₃(100) at its sixfold site", "note": "[Sc's share of the crystal] + 3 CH₃OH → Sc(OCH₃)₃ + 3 HF. It doesn't depend on the face. Its own record lists a doubt.", "r²SCAN+rVV10": 5.38, "HSE06-D3(BJ)": 5.21, "rev-vdW-DF2": 4.81, "RPBE": 4.2, "ωB97M-V": 5.38}, {"member": "SnF₄(001)", "note": "[Sn's share of the crystal] + 4 CH₃OH → Sn(OCH₃)₄ + 4 HF. It doesn't depend on the face.", "r²SCAN+rVV10": 3.39, "HSE06-D3(BJ)": 2.87, "rev-vdW-DF2": 2.57, "RPBE": 1.76, "ωB97M-V": 3.14}, {"member": "SrF₂(111)", "note": "[Sr's share of the crystal] + 2 CH₃OH → Sr(OCH₃)₂ + 2 HF. It doesn't depend on the face.", "r²SCAN+rVV10": 6.06, "HSE06-D3(BJ)": 5.94, "rev-vdW-DF2": 5.58, "RPBE": 4.75, "ωB97M-V": 6.04}, {"member": "YF₃(010)", "note": "[Y's share of the crystal] + 3 CH₃OH → Y(OCH₃)₃ + 3 HF. It doesn't depend on the face.", "r²SCAN+rVV10": 6.59, "HSE06-D3(BJ)": 6.16, "rev-vdW-DF2": 5.81, "RPBE": 4.48, "ωB97M-V": 6.55}, {"member": "ZnF₂(110)", "note": "[Zn's share of the crystal] + 2 CH₃OH → Zn(OCH₃)₂ + 2 HF. It doesn't depend on the face.", "r²SCAN+rVV10": 3.63, "HSE06-D3(BJ)": 3.35, "rev-vdW-DF2": 2.88, "RPBE": 2.1, "ωB97M-V": 3.55}, {"member": "ZnF₂(110) with one added ZnF₂ unit", "note": "[Zn's share of the crystal] + 2 CH₃OH → Zn(OCH₃)₂ + 2 HF. It doesn't depend on the face.", "r²SCAN+rVV10": 3.63, "HSE06-D3(BJ)": 3.35, "rev-vdW-DF2": 2.88, "RPBE": 2.1, "ωB97M-V": 3.55}, {"member": "β-PbF₂(111)", "note": "[Pb's share of the crystal] + 2 CH₃OH → Pb(OCH₃)₂ + 2 HF. It doesn't depend on the face. Its own record lists a doubt.", "r²SCAN+rVV10": 3.57, "HSE06-D3(BJ)": 3.43, "rev-vdW-DF2": 3.22, "RPBE": 2.51, "ωB97M-V": 3.56}, {"member": "β-ZrF₄(-111)", "note": "[Zr's share of the crystal] + 4 CH₃OH → Zr(OCH₃)₄ + 4 HF. It doesn't depend on the face.", "r²SCAN+rVV10": 4.53, "HSE06-D3(BJ)": 4.02, "rev-vdW-DF2": 3.7, "RPBE": 2.5, "ωB97M-V": 4.46}, {"member": "β-ZrF₄(100)", "note": "[Zr's share of the crystal] + 4 CH₃OH → Zr(OCH₃)₄ + 4 HF. It doesn't depend on the face.", "r²SCAN+rVV10": 4.53, "HSE06-D3(BJ)": 4.02, "rev-vdW-DF2": 3.7, "RPBE": 2.5, "ωB97M-V": 4.46}, {"member": "β-ZrF₄(100) with one added ZrF₄ unit", "note": "[Zr's share of the crystal] + 4 CH₃OH → Zr(OCH₃)₄ + 4 HF. It doesn't depend on the face.", "r²SCAN+rVV10": 4.53, "HSE06-D3(BJ)": 4.02, "rev-vdW-DF2": 3.7, "RPBE": 2.5, "ωB97M-V": 4.46}], "agreement": {"margin": 0.03, "all methods but RPBE": {"on_each_member's_sign": {"agree": 25, "disagree": 0}, "on_each_pair's_order": {"agree": 264, "disagree": 22, "too_close_to_tell": 14}}, "all methods": {"on_each_member's_sign": {"agree": 25, "disagree": 0}, "on_each_pair's_order": {"agree": 248, "disagree": 34, "too_close_to_tell": 18}}, "HSE06-D3(BJ) against r²SCAN+rVV10": {"on_each_member's_sign": {"agree": 25, "disagree": 0}, "on_each_pair's_order": {"agree": 272, "disagree": 14, "too_close_to_tell": 14}, "mean_difference": -0.324, "mean_absolute_difference_as_percent_of_the_mean_size": 7.1, "mean_absolute_difference_in_changes_between_members_as_percent_of_their_mean_size": 18.0}, "rev-vdW-DF2 against r²SCAN+rVV10": {"on_each_member's_sign": {"agree": 25, "disagree": 0}, "on_each_pair's_order": {"agree": 270, "disagree": 14, "too_close_to_tell": 16}, "mean_difference": -0.726, "mean_absolute_difference_as_percent_of_the_mean_size": 15.6, "mean_absolute_difference_in_changes_between_members_as_percent_of_their_mean_size": 20.6}, "ωB97M-V against r²SCAN+rVV10": {"on_each_member's_sign": {"agree": 25, "disagree": 0}, "on_each_pair's_order": {"agree": 273, "disagree": 2, "too_close_to_tell": 25}, "mean_difference": -0.0604, "mean_absolute_difference_as_percent_of_the_mean_size": 2.0, "mean_absolute_difference_in_changes_between_members_as_percent_of_their_mean_size": 10.1}, "RPBE against r²SCAN+rVV10": {"on_each_member's_sign": {"agree": 25, "disagree": 0}, "on_each_pair's_order": {"agree": 250, "disagree": 26, "too_close_to_tell": 24}, "mean_difference": -1.63, "mean_absolute_difference_as_percent_of_the_mean_size": 34.9, "mean_absolute_difference_in_changes_between_members_as_percent_of_their_mean_size": 40.2}}}, {"quantity": "the energy of the whole removal from this site by that reagent, in eV", "methods_and_checks": ["A model of a step in thermal atomic layer etching. Materials and reagents are varied systematically, so this pair needn't be a known or workable etch. Each value is the energy of its equation's right side less the left, so a large positive one is a very unfavourable step. What isn't in square brackets is a gas. Each gas is the one written molecule, though some would condense or form dimers, as those of Al and Ga do strongly. Plane-wave PAW DFT, with no zero-point terms. Learned potentials proposed the structures, r²SCAN+rVV10 converged them, and any other method is a single point on those. RPBE has no dispersion term, so can put a state that dispersion binds, as it does a large adsorbed molecule, far too high. This sort missed our check against the temperatures at which chlorosilanes and TiCl₄ begin to etch fluoride powders, which tests only an order. Over 17 cases, the energy of an atom's whole removal from one flat face in r²SCAN+rVV10 put 28 of 38 like pairs (74%) in the measured order, where the mark was 75% and chance gives 50%. Those cases rest on seven slabs, and no other ligand or sort of surface was tested. With two or more ligands on the atom, one search alone can miss a far lower form. "], "members": [{"member": "BaF₂(111)", "note": "[surface] + 2 Si(CH₃)₃(OCH₃) → [vacancy] + Ba(OCH₃)₂ + 2 SiF(CH₃)₃.", "r²SCAN+rVV10": 6.42, "HSE06-D3(BJ)": 6.3, "rev-vdW-DF2": 5.96, "RPBE": 4.61, "ωB97M-V": 6.66}, {"member": "CaF₂(111)", "note": "[surface] + 2 Si(CH₃)₃(OCH₃) → [vacancy] + Ca(OCH₃)₂ + 2 SiF(CH₃)₃.", "r²SCAN+rVV10": 6.79, "HSE06-D3(BJ)": 6.71, "rev-vdW-DF2": 6.21, "RPBE": 4.89, "ωB97M-V": 6.94}, {"member": "CdF₂(111)", "note": "[surface] + 2 Si(CH₃)₃(OCH₃) → [vacancy] + Cd(OCH₃)₂ + 2 SiF(CH₃)₃.", "r²SCAN+rVV10": 4.52, "HSE06-D3(BJ)": 4.01, "rev-vdW-DF2": 3.52, "RPBE": 2.07, "ωB97M-V": 4.59}, {"member": "GaF₃(01-12) at its fivefold site", "note": "[surface] + 3 Si(CH₃)₃(OCH₃) → [vacancy] + Ga(OCH₃)₃ + 3 SiF(CH₃)₃. In r²SCAN+rVV10 the vacancy can heal by 1.1 eV.", "r²SCAN+rVV10": 3.93, "HSE06-D3(BJ)": 3.48, "rev-vdW-DF2": 2.96, "RPBE": 1.42, "ωB97M-V": 3.79}, {"member": "GaF₃(01-12) at its sixfold site", "note": "[surface] + 3 Si(CH₃)₃(OCH₃) → [vacancy] + Ga(OCH₃)₃ + 3 SiF(CH₃)₃. In r²SCAN+rVV10 the vacancy can heal by 1.0 eV.", "r²SCAN+rVV10": 3.84, "HSE06-D3(BJ)": 3.36, "rev-vdW-DF2": 2.85, "RPBE": 1.19, "ωB97M-V": 3.63}, {"member": "GaF₃(01-12) with one added GaF₃ unit", "note": "[surface] + 3 Si(CH₃)₃(OCH₃) → [vacancy] + Ga(OCH₃)₃ + 3 SiF(CH₃)₃.", "r²SCAN+rVV10": 2.17, "HSE06-D3(BJ)": 1.74, "rev-vdW-DF2": 1.38, "RPBE": 0.08, "ωB97M-V": 2.05}, {"member": "HfF₄(-111)", "note": "[surface] + 4 Si(CH₃)₃(OCH₃) → [vacancy] + Hf(OCH₃)₄ + 4 SiF(CH₃)₃. This slab ends otherwise than ZrF₄'s of the same face, with two terminal F on the site for one, so their difference isn't the element's.", "r²SCAN+rVV10": 2.66, "HSE06-D3(BJ)": 2.46, "rev-vdW-DF2": 2.11, "RPBE": 0.8, "ωB97M-V": 2.67}, {"member": "HfF₄(100)", "note": "[surface] + 4 Si(CH₃)₃(OCH₃) → [vacancy] + Hf(OCH₃)₄ + 4 SiF(CH₃)₃.", "r²SCAN+rVV10": 3.34, "HSE06-D3(BJ)": 2.9, "rev-vdW-DF2": 2.46, "RPBE": 0.45, "ωB97M-V": 3.4}, {"member": "HfF₄(100) with one added HfF₄ unit", "note": "[surface] + 4 Si(CH₃)₃(OCH₃) → [vacancy] + Hf(OCH₃)₄ + 4 SiF(CH₃)₃. It starts from a rebuilt surface, 0.09 eV below the prepared one in r²SCAN+rVV10, in which the Hf atom has 6 F as neighbours. HSE06-D3(BJ), rev-vdW-DF2 and above all RPBE put the prepared surface below the rebuilt one, which shifts their values wherever only one side is rebuilt.", "r²SCAN+rVV10": 1.91, "HSE06-D3(BJ)": 1.28, "ωB97M-V": 1.98}, {"member": "InF₃(01-12)", "note": "[surface] + 3 Si(CH₃)₃(OCH₃) → [vacancy] + In(OCH₃)₃ + 3 SiF(CH₃)₃.", "r²SCAN+rVV10": 4.28, "HSE06-D3(BJ)": 3.89, "rev-vdW-DF2": 3.27, "RPBE": 1.81, "ωB97M-V": 4.21}, {"member": "LaF₃(0001)", "note": "[surface] + 3 Si(CH₃)₃(OCH₃) → [vacancy] + La(OCH₃)₃ + 3 SiF(CH₃)₃.", "r²SCAN+rVV10": 6.65, "HSE06-D3(BJ)": 6.21, "rev-vdW-DF2": 5.7, "RPBE": 3.25, "ωB97M-V": 6.92}, {"member": "LiF(100)", "note": "[surface] + Si(CH₃)₃(OCH₃) → [vacancy] + Li(OCH₃) + SiF(CH₃)₃.", "r²SCAN+rVV10": 4.36, "HSE06-D3(BJ)": 4.42, "rev-vdW-DF2": 3.99, "RPBE": 3.36, "ωB97M-V": 4.29}, {"member": "MgF₂(110)", "note": "[surface] + 2 Si(CH₃)₃(OCH₃) → [vacancy] + Mg(OCH₃)₂ + 2 SiF(CH₃)₃. In r²SCAN+rVV10 the vacancy can heal by 1.0 eV.", "r²SCAN+rVV10": 6.46, "HSE06-D3(BJ)": 6.24, "rev-vdW-DF2": 5.77, "RPBE": 4.58, "ωB97M-V": 6.26}, {"member": "NiF₂(110)", "note": "[surface] + 2 Si(CH₃)₃(OCH₃) → [vacancy] + Ni(OCH₃)₂ + 2 SiF(CH₃)₃. In r²SCAN+rVV10 the vacancy can heal by 0.9 eV. HSE06-D3(BJ) is less sure here.", "r²SCAN+rVV10": 4.67, "HSE06-D3(BJ)": 4.4, "rev-vdW-DF2": 2.93, "RPBE": 1.57, "ωB97M-V": 4.95}, {"member": "ScF₃(100) at its fivefold site", "note": "[surface] + 3 Si(CH₃)₃(OCH₃) → [vacancy] + Sc(OCH₃)₃ + 3 SiF(CH₃)₃. In r²SCAN+rVV10 the vacancy can heal by 0.5 eV. Its own record lists a doubt.", "r²SCAN+rVV10": 5.02, "HSE06-D3(BJ)": 5.52, "rev-vdW-DF2": 4.81, "RPBE": 4.44, "ωB97M-V": 5.13}, {"member": "ScF₃(100) at its sixfold site", "note": "[surface] + 3 Si(CH₃)₃(OCH₃) → [vacancy] + Sc(OCH₃)₃ + 3 SiF(CH₃)₃. Its own record lists a doubt.", "r²SCAN+rVV10": 4.55, "HSE06-D3(BJ)": 5.06, "rev-vdW-DF2": 4.37, "RPBE": 4.07, "ωB97M-V": 4.64}, {"member": "SnF₄(001)", "note": "[surface] + 4 Si(CH₃)₃(OCH₃) → [vacancy] + Sn(OCH₃)₄ + 4 SiF(CH₃)₃.", "r²SCAN+rVV10": 3.64, "HSE06-D3(BJ)": 3.14, "rev-vdW-DF2": 2.37, "RPBE": 0.47, "ωB97M-V": 3.41}, {"member": "SrF₂(111)", "note": "[surface] + 2 Si(CH₃)₃(OCH₃) → [vacancy] + Sr(OCH₃)₂ + 2 SiF(CH₃)₃.", "r²SCAN+rVV10": 7.12, "HSE06-D3(BJ)": 6.99, "rev-vdW-DF2": 6.6, "RPBE": 5.28, "ωB97M-V": 7.25}, {"member": "YF₃(010)", "note": "[surface] + 3 Si(CH₃)₃(OCH₃) → [vacancy] + Y(OCH₃)₃ + 3 SiF(CH₃)₃.", "r²SCAN+rVV10": 6.7, "HSE06-D3(BJ)": 6.1, "rev-vdW-DF2": 5.78, "RPBE": 3.53, "ωB97M-V": 6.84}, {"member": "ZnF₂(110)", "note": "[surface] + 2 Si(CH₃)₃(OCH₃) → [vacancy] + Zn(OCH₃)₂ + 2 SiF(CH₃)₃. In r²SCAN+rVV10 the vacancy can heal by 0.7 eV.", "r²SCAN+rVV10": 3.71, "HSE06-D3(BJ)": 3.34, "rev-vdW-DF2": 2.8, "RPBE": 1.43, "ωB97M-V": 3.64}, {"member": "ZnF₂(110) with one added ZnF₂ unit", "note": "[surface] + 2 Si(CH₃)₃(OCH₃) → [vacancy] + Zn(OCH₃)₂ + 2 SiF(CH₃)₃.", "r²SCAN+rVV10": 2.24, "HSE06-D3(BJ)": 1.91, "rev-vdW-DF2": 1.49, "RPBE": 0.32, "ωB97M-V": 2.19}, {"member": "amorphous AlOF", "note": "[surface] + 3 Si(CH₃)₃(OCH₃) → [vacancy] + Al(OCH₃)₃ + 3 SiF(CH₃)₃. It starts from a rebuilt surface, 0.21 eV below the prepared one in r²SCAN+rVV10, in which the Al atom has 4 F and 2 O as neighbours. An O and an F have also traded sites about 5 Å from that atom, which gives 0.05 eV of that gain. Around the vacancy, 1 of the surface's own O has changed site. That state's energy includes this, on which the methods can differ much. In r²SCAN+rVV10 the vacancy can heal by 0.8 eV. Its own record lists a doubt.", "r²SCAN+rVV10": 5.49, "HSE06-D3(BJ)": 5.18, "rev-vdW-DF2": 4.57, "RPBE": 2.61, "ωB97M-V": 5.36}, {"member": "amorphous Al₂O₃ with 7.2 F per nm²", "note": "[surface] + 3 Si(CH₃)₃(OCH₃) → [vacancy] + Al(OCH₃)₃ + 3 SiF(CH₃)₃. The whole face can rebuild to a lower form. Its own record lists a doubt.", "r²SCAN+rVV10": 3.24, "HSE06-D3(BJ)": 3.16, "rev-vdW-DF2": 2.74, "RPBE": 1.57, "ωB97M-V": 3.11}, {"member": "amorphous HfF₄", "note": "[surface] + 4 Si(CH₃)₃(OCH₃) → [vacancy] + Hf(OCH₃)₄ + 4 SiF(CH₃)₃. Its own record lists a doubt.", "r²SCAN+rVV10": 2.69, "HSE06-D3(BJ)": 2.39, "rev-vdW-DF2": 1.99, "ωB97M-V": 2.77}, {"member": "amorphous HfO₂ with 6.7 F per nm²", "note": "[surface] + 4 Si(CH₃)₃(OCH₃) → [vacancy] + Hf(OCH₃)₄ + 4 SiF(CH₃)₃. It starts from a rebuilt surface, 0.21 eV below the prepared one in r²SCAN+rVV10, in which the Hf atom has 5 F and 1 O as neighbours. An O and an F beside that atom have traded sites. Around the vacancy, 1 of the surface's own O has changed site. That state's energy includes this, on which the methods can differ much. The whole face can rebuild to a lower form. Its own record lists a doubt.", "r²SCAN+rVV10": 4.23, "HSE06-D3(BJ)": 3.94, "rev-vdW-DF2": 3.4, "RPBE": 1.61, "ωB97M-V": 4.38}, {"member": "amorphous ZrF₄", "note": "[surface] + 4 Si(CH₃)₃(OCH₃) → [vacancy] + Zr(OCH₃)₄ + 4 SiF(CH₃)₃. Its own record lists a doubt.", "r²SCAN+rVV10": 2.72, "HSE06-D3(BJ)": 2.44, "rev-vdW-DF2": 2.19, "RPBE": 1.0, "ωB97M-V": 2.75}, {"member": "fluorinated bixbyite In₂O₃(111), with 3.4 F per nm²", "note": "[surface] + 3 Si(CH₃)₃(OCH₃) → [vacancy] + In(OCH₃)₃ + 3 SiF(CH₃)₃.", "r²SCAN+rVV10": 6.08, "HSE06-D3(BJ)": 5.65, "rev-vdW-DF2": 4.96, "RPBE": 3.19, "ωB97M-V": 6.21}, {"member": "fluorinated bixbyite Y₂O₃(111), with 3.1 F per nm²", "note": "[surface] + 3 Si(CH₃)₃(OCH₃) → [vacancy] + Y(OCH₃)₃ + 3 SiF(CH₃)₃.", "r²SCAN+rVV10": 8.7, "HSE06-D3(BJ)": 8.44, "rev-vdW-DF2": 7.85, "RPBE": 5.86, "ωB97M-V": 9.02}, {"member": "fluorinated monoclinic HfO₂(-111), with 18.3 F per nm²", "note": "[surface] + 4 Si(CH₃)₃(OCH₃) → [vacancy] + Hf(OCH₃)₄ + 4 SiF(CH₃)₃. It starts from a rebuilt surface, 1.19 eV below the prepared one in r²SCAN+rVV10, in which the Hf atom has already come out onto the surface, 6.3 Å from its site, and has 6 F as neighbours. An O and an F have also traded sites 8 Å from that atom, which gives 0.2 eV of that gain. The whole face can rebuild to a lower form. Its own record lists a doubt.", "r²SCAN+rVV10": 2.47, "HSE06-D3(BJ)": 2.26, "rev-vdW-DF2": 1.95, "RPBE": 0.67, "ωB97M-V": 2.58}, {"member": "fluorinated monoclinic ZrO₂(-111), with 18.0 F per nm²", "note": "[surface] + 4 Si(CH₃)₃(OCH₃) → [vacancy] + Zr(OCH₃)₄ + 4 SiF(CH₃)₃. It starts from a rebuilt surface, 0.85 eV below the prepared one in r²SCAN+rVV10, in which the Zr atom has already come out onto the surface, 6.4 Å from its site, and has 6 F as neighbours. An O and an F have also traded sites 8 Å from that atom, which gives 0.2 eV of that gain. The whole face can rebuild to a lower form. Its own record lists a doubt.", "r²SCAN+rVV10": 2.41, "HSE06-D3(BJ)": 2.17, "rev-vdW-DF2": 1.9, "RPBE": 0.56, "ωB97M-V": 2.48}, {"member": "fluorinated rutile SnO₂(110), with 9.3 F per nm²", "note": "[surface] + 4 Si(CH₃)₃(OCH₃) → [vacancy] + Sn(OCH₃)₄ + 4 SiF(CH₃)₃. Its own record lists a doubt.", "r²SCAN+rVV10": 5.03, "HSE06-D3(BJ)": 4.83, "rev-vdW-DF2": 3.79, "RPBE": 1.67, "ωB97M-V": 5.1}, {"member": "fluorinated wurtzite ZnO(10-10), with 11.9 F per nm²", "note": "[surface] + 2 Si(CH₃)₃(OCH₃) → [vacancy] + Zn(OCH₃)₂ + 2 SiF(CH₃)₃. Around the vacancy, 1 of the surface's own O has changed site. That state's energy includes this, on which the methods can differ much. The whole face can rebuild to a lower form.", "r²SCAN+rVV10": 2.44, "HSE06-D3(BJ)": 2.35, "rev-vdW-DF2": 1.92, "ωB97M-V": 2.47}, {"member": "fluorinated α-Al₂O₃(0001), with 10.2 F per nm²", "note": "[surface] + 3 Si(CH₃)₃(OCH₃) → [vacancy] + Al(OCH₃)₃ + 3 SiF(CH₃)₃. It starts from a rebuilt surface, 0.97 eV below the prepared one in r²SCAN+rVV10, in which the Al atom has moved 5.5 Å and has 3 F and 3 O as neighbours. Its own record lists a doubt.", "r²SCAN+rVV10": 4.37, "HSE06-D3(BJ)": 4.23, "rev-vdW-DF2": 3.86, "RPBE": 2.68, "ωB97M-V": 4.25}, {"member": "fluorinated α-Al₂O₃(0001), with 15.3 F per nm²", "note": "[surface] + 3 Si(CH₃)₃(OCH₃) → [vacancy] + Al(OCH₃)₃ + 3 SiF(CH₃)₃. Its own record lists a doubt.", "r²SCAN+rVV10": 4.78, "HSE06-D3(BJ)": 4.55, "rev-vdW-DF2": 3.98, "RPBE": 2.27, "ωB97M-V": 4.62}, {"member": "fluorinated β-Ga₂O₃(010), with 11.6 F per nm²", "note": "[surface] + 3 Si(CH₃)₃(OCH₃) → [vacancy] + Ga(OCH₃)₃ + 3 SiF(CH₃)₃. In r²SCAN+rVV10 the vacancy can heal by 1.2 eV. The whole face can rebuild to a lower form.", "r²SCAN+rVV10": 4.14, "HSE06-D3(BJ)": 3.6, "rev-vdW-DF2": 3.21, "RPBE": 1.34, "ωB97M-V": 4.15}, {"member": "β-PbF₂(111)", "note": "[surface] + 2 Si(CH₃)₃(OCH₃) → [vacancy] + Pb(OCH₃)₂ + 2 SiF(CH₃)₃. With a first anionic ligand this site rebuilds locally, which in three cases gained only 0.1 to 0.2 eV in r²SCAN+rVV10. The other methods probably differ mostly over that, and not over the exchange. The vacancy rebuilds likewise. The whole face can rebuild to a lower form. Its own record lists a doubt.", "r²SCAN+rVV10": 2.74, "HSE06-D3(BJ)": 3.15, "rev-vdW-DF2": 3.24, "RPBE": 2.81, "ωB97M-V": 2.9}, {"member": "β-ZrF₄(-111)", "note": "[surface] + 4 Si(CH₃)₃(OCH₃) → [vacancy] + Zr(OCH₃)₄ + 4 SiF(CH₃)₃.", "r²SCAN+rVV10": 2.5, "HSE06-D3(BJ)": 2.12, "rev-vdW-DF2": 1.83, "RPBE": 0.19, "ωB97M-V": 2.52}, {"member": "β-ZrF₄(100)", "note": "[surface] + 4 Si(CH₃)₃(OCH₃) → [vacancy] + Zr(OCH₃)₄ + 4 SiF(CH₃)₃.", "r²SCAN+rVV10": 3.2, "HSE06-D3(BJ)": 2.8, "rev-vdW-DF2": 2.37, "RPBE": 0.32, "ωB97M-V": 3.27}, {"member": "β-ZrF₄(100) with one added ZrF₄ unit", "note": "[surface] + 4 Si(CH₃)₃(OCH₃) → [vacancy] + Zr(OCH₃)₄ + 4 SiF(CH₃)₃. It starts from a rebuilt surface, 0.06 eV below the prepared one in r²SCAN+rVV10, in which the Zr atom has 6 F as neighbours. HSE06-D3(BJ), rev-vdW-DF2 and above all RPBE put the prepared surface below the rebuilt one, which shifts their values wherever only one side is rebuilt.", "r²SCAN+rVV10": 1.85, "HSE06-D3(BJ)": 1.24, "ωB97M-V": 1.89}]}]}